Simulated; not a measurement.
{"material": "S in Co at 700 K", "family": "solutes at the grain boundaries of liners, plugs and other chip metals", "design": {"metal": "Co", "solute": "S", "kelvin": 700}, "subject": "A solute's segregation to high-angle grain boundaries of a metal", "method": "The DFT code: r²SCAN with PAW at 420 eV and Gaussian smearing of 0.2 eV, extrapolated to none, with spin where the host is Co, and a starting spin on solutes that may keep one. One solute lies in a crystal of 96 to 128 atoms, or at one of three high-angle boundaries in a periodic bicrystal of 80 to 112. The learned potential PET-OMat (or PET-MAD, for Ti, and for O and F in Co, Mo and W) picks up to four sites at each, and DFT relaxes them. The boundaries' widths, the harmonic vibrations and the thermal expansion come from such a potential. White and Coghlan's isotherm combines the sites. Each energy is corrected, from DFT's stress, for the strain that the cell would release if the grain could swell or the boundary widen. The boundary's stiffness is the potential's.", "check_against_measurements": {"summary": "No usable free energy of one solute was found measured in any of these metals, so the checks are on others. On fourteen pairs in Cu, Ni, Al, Pt and Nb, the change between two solutes was 0.28 eV off, against 0.46 for predicting no change, and on ten in Fe it was 0.55 against 0.35, mostly since P and S were 1.1 and 0.7 eV too strong, with nearly every large change in the right direction. The measured values were about 0.6 of ours, so the error grows with the strength. Four pairs in hcp metals were checked, which is too few for a verdict. Ca and Y in Mg (−0.37 and −0.25 eV) were near the −0.32 and −0.27 that we derived from single boundaries' profiles (Mouhib 2024, whose own value from the peak is about −0.16, and Robson 2016). Co and Cr in Zr were too strong by 1.2 and 0.5 eV, against tracer diffusion's −0.07 and 0 (Corvalán Moya 2007), and the cause is unchecked. In an as-grown Ru film, which needn't be at equilibrium, one impurity that segregates in our calculation wasn't enriched at the boundaries (Wang and co-workers). Nothing checks the deepest site or the added volume, and the clean boundaries' energies, which the reports print, failed a check against hot metals, by threefold in W and Mo.", "properties": {"free energy of segregation to the boundaries": {"bar": "unchecked", "least_change_taken_as_resolved": "0.7 eV"}}, "failed": {"a clean boundary's energy": "an error in a change of 0.60 in the logarithm, against a bar of 0.30 and 0.50 for predicting no change"}}, "limits": "Three ordered boundaries stand for a polycrystal's. The sites fill independently, so solutes neither attract nor repel one another, beyond their own images 5 to 10 Å away. Whether the solute would dissolve or precipitate isn't tested. A site is set aside if the boundary rebuilds around it and stays so without the solute. In the small cell one grain can slide about 1 Å towards a solute. Such sites are kept, and their number is rough. A solute with no preference comes out near −0.05 eV, since the sites that are counted can make several monolayers. The boundaries in Ti, hcp Co and Au include twins or other boundaries of low energy, since some that are more general rebuild in the potential. r²SCAN in the DFT code gives hcp Co a fault of −75 mJ/m², against a measured 27 (Korner 1983), and magnetises Pd, which is held nonmagnetic here. The causes are unchecked. A solute with spin starts from one state in each cell, and no lower one is sought. In test cells of non-magnetic metals, of which only Cu's had a grain boundary, other starts lowered none by more than 0.13 eV, except Co in Au (0.7 eV). At the twist boundaries of Ti and hcp Co, the k-mesh lacks some of the cell's symmetry along its long axis, which the DFT code may warn of. The effect wasn't measured.", "values": [{"property": "volume that one dissolved atom adds", "value": 1.982, "unit": "Å³"}, {"property": "free energy of segregation to the boundaries", "value": -1.276, "unit": "eV"}, {"property": "segregation energy at the deepest site that was calculated", "value": -1.806, "unit": "eV"}], "free_energy_of_segregation_eV_by_kelvin": {"400": -1.46, "500": -1.397, "600": -1.336, "700": -1.276, "800": -1.217, "900": -1.159}, "report": "Co is fcc here, with a = 3.514 Å and a bulk modulus of 210 GPa, and is ferromagnetic, with 1.94 µB an atom.\nIn the grain, S (in place of one Co, 12 neighbours at 2.51–2.52 Å and the next at 3.52) changes the volume by +1.98 Å³, or +18% of one Co atom's. The learned potential PET-OMat relaxed that cell, and r²SCAN relaxed it further.\nThe energy to move one S from the grain to each site, without vibrations, so that a negative one attracts it. The learned potential PET-OMat picked and first relaxed these sites, and r²SCAN in the DFT code relaxed them further wherever its forces asked for that. A site's number names a place in that clean boundary, and is the same for every solute in this metal. Its count can take in other sites that are nearly alike.\n  Σ5(210) tilt, clean 1.48 J/m² at 0 K:\n    -1.81 eV, counted as 7.2 sites/nm² (interstitial, 11 neighbours at 2.13–2.92 Å and the next at 3.54)\n    -1.74 eV, counted as 14.5 sites/nm² (in place of one Co, 0.4 Å from site 1, with like sites only 2.18 Å apart, 9 neighbours at 2.16–2.53 Å and the next at 3.11)\n    Sites set aside, since the metal stayed rebuilt in the potential once the solute was gone: 2.\n  Σ5(310) tilt, clean 1.42 J/m² at 0 K:\n    -1.64 eV, counted as 10.2 sites/nm² (in place of one Co, 0.1 Å from site 3, with like sites only 2.21 Å apart, 10 neighbours at 2.20–2.85 Å and the next at 3.27)\n    -1.59 eV, counted as 5.1 sites/nm² (interstitial, 11 neighbours at 2.16–2.84 Å and the next at 3.60)\n    -1.46 eV, counted as 5.1 sites/nm² (in place of one Co, 0.1 Å from site 1, 10 neighbours at 2.33–2.69 Å and the next at 3.35)\n  Σ5(100) twist, clean 1.22 J/m² at 0 K:\n    -1.31 eV, counted as 9.7 sites/nm² (in place of one Co, with the grains slid, 9 neighbours at 2.26–2.45 Å and the next at 3.19)\n    -1.12 eV, counted as 3.2 sites/nm² (interstitial, 9 neighbours at 2.13–2.47 Å and the next at 3.00)\n    -1.09 eV, counted as 6.5 sites/nm² (interstitial, with the grains slid, 10 neighbours at 2.14–2.92 Å and the next at 3.51)\n    Sites set aside, since the metal stayed rebuilt in the potential once the solute was gone: 2.\nTo the three boundaries together, at 700 K and a quarter of a monolayer, the free energy of segregation is -1.28 eV. It would be -1.68 without the vibrations and thermal expansion, which are the learned potential's, on the structures that it relaxed.\nThe isotherm gives every solute a lone atom's energy, even on neighbouring sites. If only every second one could fill where like sites are marked as close, and no site but those listed, the free energy would be -1.21 eV.", "cells": [{"cell": "clean grain", "dft_version": "0.2.0", "k_mesh": [3, 3, 3], "energy_eV": -554207.5998538004, "stress_GPa": [[0.3098, 0.0, 0.0], [0.0, 0.3098, -0.0], [0.0, -0.0, 0.3098]], "total_site_moment_bohr_magnetons": 209.63, "start_made_by": "the ideal lattice", "start_angstrom": {"symbols": ["Co", "Co", "Co", "Co", "Co", "Co", "Co", "Co", "Co", "Co", "Co", "Co", "Co", "Co", "Co", "Co", "Co", "Co", "Co", "Co", "Co", "Co", "Co", "Co", "Co", "Co", "Co", "Co", "Co", "Co", "Co", "Co", "Co", "Co", "Co", "Co", "Co", "Co", "Co", "Co", "Co", "Co", "Co", "Co", "Co", "Co", "Co", "Co", "Co", "Co", "Co", "Co", "Co", "Co", "Co", "Co", "Co", "Co", "Co", "Co", "Co", "Co", "Co", "Co", "Co", "Co", "Co", "Co", "Co", "Co", "Co", "Co", "Co", "Co", "Co", "Co", "Co", "Co", "Co", "Co", "Co", "Co", "Co", "Co", "Co", "Co", "Co", "Co", "Co", "Co", "Co", "Co", "Co", "Co", "Co", "Co", "Co", "Co", "Co", "Co", "Co", "Co", "Co", "Co", "Co", "Co", "Co", "Co"], "cell": [[10.5414, 0.0, 0.0], [0.0, 10.5414, 0.0], [0.0, 0.0, 10.5414]], "positions": [[0.0, 0.0, 0.0], [0.0, 1.7569, 1.7569], [1.7569, 0.0, 1.7569], [1.7569, 1.7569, 0.0], [0.0, 0.0, 3.5138], [0.0, 1.7569, 5.2707], [1.7569, 0.0, 5.2707], [1.7569, 1.7569, 3.5138], [0.0, 0.0, 7.0276], [0.0, 1.7569, 8.7845], [1.7569, 0.0, 8.7845], [1.7569, 1.7569, 7.0276], [0.0, 3.5138, 0.0], [0.0, 5.2707, 1.7569], [1.7569, 3.5138, 1.7569], [1.7569, 5.2707, 0.0], [0.0, 3.5138, 3.5138], [0.0, 5.2707, 5.2707], [1.7569, 3.5138, 5.2707], [1.7569, 5.2707, 3.5138], [0.0, 3.5138, 7.0276], [0.0, 5.2707, 8.7845], [1.7569, 3.5138, 8.7845], [1.7569, 5.2707, 7.0276], [0.0, 7.0276, 0.0], [0.0, 8.7845, 1.7569], [1.7569, 7.0276, 1.7569], [1.7569, 8.7845, 0.0], [0.0, 7.0276, 3.5138], [0.0, 8.7845, 5.2707], [1.7569, 7.0276, 5.2707], [1.7569, 8.7845, 3.5138], [0.0, 7.0276, 7.0276], [0.0, 8.7845, 8.7845], [1.7569, 7.0276, 8.7845], [1.7569, 8.7845, 7.0276], [3.5138, 0.0, 0.0], [3.5138, 1.7569, 1.7569], [5.2707, 0.0, 1.7569], [5.2707, 1.7569, 0.0], [3.5138, 0.0, 3.5138], [3.5138, 1.7569, 5.2707], [5.2707, 0.0, 5.2707], [5.2707, 1.7569, 3.5138], [3.5138, 0.0, 7.0276], [3.5138, 1.7569, 8.7845], [5.2707, 0.0, 8.7845], [5.2707, 1.7569, 7.0276], [3.5138, 3.5138, 0.0], [3.5138, 5.2707, 1.7569], [5.2707, 3.5138, 1.7569], [5.2707, 5.2707, 0.0], [3.5138, 3.5138, 3.5138], [3.5138, 5.2707, 5.2707], [5.2707, 3.5138, 5.2707], [5.2707, 5.2707, 3.5138], [3.5138, 3.5138, 7.0276], [3.5138, 5.2707, 8.7845], [5.2707, 3.5138, 8.7845], [5.2707, 5.2707, 7.0276], [3.5138, 7.0276, 0.0], [3.5138, 8.7845, 1.7569], [5.2707, 7.0276, 1.7569], [5.2707, 8.7845, 0.0], [3.5138, 7.0276, 3.5138], [3.5138, 8.7845, 5.2707], [5.2707, 7.0276, 5.2707], [5.2707, 8.7845, 3.5138], [3.5138, 7.0276, 7.0276], [3.5138, 8.7845, 8.7845], [5.2707, 7.0276, 8.7845], [5.2707, 8.7845, 7.0276], [7.0276, 0.0, 0.0], [7.0276, 1.7569, 1.7569], [8.7845, 0.0, 1.7569], [8.7845, 1.7569, 0.0], [7.0276, 0.0, 3.5138], [7.0276, 1.7569, 5.2707], [8.7845, 0.0, 5.2707], [8.7845, 1.7569, 3.5138], [7.0276, 0.0, 7.0276], [7.0276, 1.7569, 8.7845], [8.7845, 0.0, 8.7845], [8.7845, 1.7569, 7.0276], [7.0276, 3.5138, 0.0], [7.0276, 5.2707, 1.7569], [8.7845, 3.5138, 1.7569], [8.7845, 5.2707, 0.0], [7.0276, 3.5138, 3.5138], [7.0276, 5.2707, 5.2707], [8.7845, 3.5138, 5.2707], [8.7845, 5.2707, 3.5138], [7.0276, 3.5138, 7.0276], [7.0276, 5.2707, 8.7845], [8.7845, 3.5138, 8.7845], [8.7845, 5.2707, 7.0276], [7.0276, 7.0276, 0.0], [7.0276, 8.7845, 1.7569], [8.7845, 7.0276, 1.7569], [8.7845, 8.7845, 0.0], [7.0276, 7.0276, 3.5138], [7.0276, 8.7845, 5.2707], [8.7845, 7.0276, 5.2707], [8.7845, 8.7845, 3.5138], [7.0276, 7.0276, 7.0276], [7.0276, 8.7845, 8.7845], [8.7845, 7.0276, 8.7845], [8.7845, 8.7845, 7.0276]]}, "relaxed_by_dft_angstrom": {"symbols": ["Co", "Co", "Co", "Co", "Co", "Co", "Co", "Co", "Co", "Co", "Co", "Co", "Co", "Co", "Co", "Co", "Co", "Co", "Co", "Co", "Co", "Co", "Co", "Co", "Co", "Co", "Co", "Co", "Co", "Co", "Co", "Co", "Co", "Co", "Co", "Co", "Co", "Co", "Co", "Co", "Co", "Co", "Co", "Co", "Co", "Co", "Co", "Co", "Co", "Co", "Co", "Co", "Co", "Co", "Co", "Co", "Co", "Co", "Co", "Co", "Co", "Co", "Co", "Co", "Co", "Co", "Co", "Co", "Co", "Co", "Co", "Co", "Co", "Co", "Co", "Co", "Co", "Co", "Co", "Co", "Co", "Co", "Co", "Co", "Co", "Co", "Co", "Co", "Co", "Co", "Co", "Co", "Co", "Co", "Co", "Co", "Co", "Co", "Co", "Co", "Co", "Co", "Co", "Co", "Co", "Co", "Co", "Co"], "cell": [[10.5414, 0.0, 0.0], [0.0, 10.5414, 0.0], [0.0, 0.0, 10.5414]], "positions": [[0.0, 0.0, 0.0], [0.0, 1.7569, 1.7569], [1.7569, 0.0, 1.7569], [1.7569, 1.7569, 0.0], [0.0, 0.0, 3.5138], [0.0, 1.7569, 5.2707], [1.7569, 0.0, 5.2707], [1.7569, 1.7569, 3.5138], [0.0, 0.0, 7.0276], [0.0, 1.7569, 8.7845], [1.7569, 0.0, 8.7845], [1.7569, 1.7569, 7.0276], [0.0, 3.5138, 0.0], [0.0, 5.2707, 1.7569], [1.7569, 3.5138, 1.7569], [1.7569, 5.2707, 0.0], [0.0, 3.5138, 3.5138], [0.0, 5.2707, 5.2707], [1.7569, 3.5138, 5.2707], [1.7569, 5.2707, 3.5138], [0.0, 3.5138, 7.0276], [0.0, 5.2707, 8.7845], [1.7569, 3.5138, 8.7845], [1.7569, 5.2707, 7.0276], [0.0, 7.0276, 0.0], [0.0, 8.7845, 1.7569], [1.7569, 7.0276, 1.7569], [1.7569, 8.7845, 0.0], [0.0, 7.0276, 3.5138], [0.0, 8.7845, 5.2707], [1.7569, 7.0276, 5.2707], [1.7569, 8.7845, 3.5138], [0.0, 7.0276, 7.0276], [0.0, 8.7845, 8.7845], [1.7569, 7.0276, 8.7845], [1.7569, 8.7845, 7.0276], [3.5138, 0.0, 0.0], [3.5138, 1.7569, 1.7569], [5.2707, 0.0, 1.7569], [5.2707, 1.7569, 0.0], [3.5138, 0.0, 3.5138], [3.5138, 1.7569, 5.2707], [5.2707, 0.0, 5.2707], [5.2707, 1.7569, 3.5138], [3.5138, 0.0, 7.0276], [3.5138, 1.7569, 8.7845], [5.2707, 0.0, 8.7845], [5.2707, 1.7569, 7.0276], [3.5138, 3.5138, 0.0], [3.5138, 5.2707, 1.7569], [5.2707, 3.5138, 1.7569], [5.2707, 5.2707, 0.0], [3.5138, 3.5138, 3.5138], [3.5138, 5.2707, 5.2707], [5.2707, 3.5138, 5.2707], [5.2707, 5.2707, 3.5138], [3.5138, 3.5138, 7.0276], [3.5138, 5.2707, 8.7845], [5.2707, 3.5138, 8.7845], [5.2707, 5.2707, 7.0276], [3.5138, 7.0276, 0.0], [3.5138, 8.7845, 1.7569], [5.2707, 7.0276, 1.7569], [5.2707, 8.7845, 0.0], [3.5138, 7.0276, 3.5138], [3.5138, 8.7845, 5.2707], [5.2707, 7.0276, 5.2707], [5.2707, 8.7845, 3.5138], [3.5138, 7.0276, 7.0276], [3.5138, 8.7845, 8.7845], [5.2707, 7.0276, 8.7845], [5.2707, 8.7845, 7.0276], [7.0276, 0.0, 0.0], [7.0276, 1.7569, 1.7569], [8.7845, 0.0, 1.7569], [8.7845, 1.7569, 0.0], [7.0276, 0.0, 3.5138], [7.0276, 1.7569, 5.2707], [8.7845, 0.0, 5.2707], [8.7845, 1.7569, 3.5138], [7.0276, 0.0, 7.0276], [7.0276, 1.7569, 8.7845], [8.7845, 0.0, 8.7845], [8.7845, 1.7569, 7.0276], [7.0276, 3.5138, 0.0], [7.0276, 5.2707, 1.7569], [8.7845, 3.5138, 1.7569], [8.7845, 5.2707, 0.0], [7.0276, 3.5138, 3.5138], [7.0276, 5.2707, 5.2707], [8.7845, 3.5138, 5.2707], [8.7845, 5.2707, 3.5138], [7.0276, 3.5138, 7.0276], [7.0276, 5.2707, 8.7845], [8.7845, 3.5138, 8.7845], [8.7845, 5.2707, 7.0276], [7.0276, 7.0276, 0.0], [7.0276, 8.7845, 1.7569], [8.7845, 7.0276, 1.7569], [8.7845, 8.7845, 0.0], [7.0276, 7.0276, 3.5138], [7.0276, 8.7845, 5.2707], [8.7845, 7.0276, 5.2707], [8.7845, 8.7845, 3.5138], [7.0276, 7.0276, 7.0276], [7.0276, 8.7845, 8.7845], [8.7845, 7.0276, 8.7845], [8.7845, 8.7845, 7.0276]]}}, {"cell": "grain with one S", "site": "in place of one Co, 12 neighbours at 2.51–2.52 Å and the next at 3.52", "energy_from_the_grain_eV": 0.0, "dft_version": "0.2.0", "k_mesh": [3, 3, 3], "energy_eV": -549980.5410871537, "stress_GPa": [[-0.0457, 0.0036, 0.0036], [0.0036, -0.0453, 0.006], [0.0036, 0.006, -0.0453]], "total_site_moment_bohr_magnetons": 208.03, "start_made_by": "relaxation in the learned potential PET-OMat", "start_angstrom": {"symbols": ["S", "Co", "Co", "Co", "Co", "Co", "Co", "Co", "Co", "Co", "Co", "Co", "Co", "Co", "Co", "Co", "Co", "Co", "Co", "Co", "Co", "Co", "Co", "Co", "Co", "Co", "Co", "Co", "Co", "Co", "Co", "Co", "Co", "Co", "Co", "Co", "Co", "Co", "Co", "Co", "Co", "Co", "Co", "Co", "Co", "Co", "Co", "Co", "Co", "Co", "Co", "Co", "Co", "Co", "Co", "Co", "Co", "Co", "Co", "Co", "Co", "Co", "Co", "Co", "Co", "Co", "Co", "Co", "Co", "Co", "Co", "Co", "Co", "Co", "Co", "Co", "Co", "Co", "Co", "Co", "Co", "Co", "Co", "Co", "Co", "Co", "Co", "Co", "Co", "Co", "Co", "Co", "Co", "Co", "Co", "Co", "Co", "Co", "Co", "Co", "Co", "Co", "Co", "Co", "Co", "Co", "Co", "Co"], "cell": [[10.5414, 0.0, 0.0], [0.0, 10.5414, 0.0], [0.0, 0.0, 10.5414]], "positions": [[-0.053449, -0.102289, -0.099018], [0.004893, 1.791779, 1.79505], [1.791088, 0.008482, 1.796461], [1.791088, 1.79319, 0.011753], [0.002679, 0.005434, 3.5287], [0.001442, 1.762323, 5.276913], [1.76024, 0.003108, 5.27678], [1.763352, 1.765493, 3.526575], [0.00228, 0.004673, 7.016934], [0.003643, 1.788918, 8.765897], [1.787243, 0.005958, 8.764226], [1.761934, 1.763724, 7.03126], [0.002679, 3.525429, 0.008705], [0.001442, 5.273642, 1.765594], [1.763352, 3.523304, 1.768764], [1.76024, 5.273509, 0.006379], [0.001621, 3.509878, 3.513149], [0.001486, 5.273841, 5.277112], [1.75761, 3.519775, 5.277813], [1.75761, 5.274542, 3.523046], [0.001624, 3.50954, 7.042322], [0.001448, 5.27364, 8.789327], [1.761924, 3.521529, 8.787586], [1.758018, 5.273557, 7.032093], [0.00228, 7.013663, 0.007944], [0.003643, 8.762626, 1.792189], [1.761934, 7.027989, 1.766995], [1.787243, 8.760955, 0.009229], [0.001624, 7.039051, 3.512811], [0.001448, 8.786056, 5.276911], [1.758018, 7.028822, 5.276828], [1.761924, 8.784315, 3.5248], [0.001356, 7.033288, 7.036559], [0.002098, 8.750454, 8.753725], [1.762434, 7.026887, 8.787216], [1.762434, 8.783945, 7.030158], [3.525133, 0.005184, 0.008455], [3.521378, 1.765642, 1.768913], [5.271753, 0.003164, 1.765516], [5.271753, 1.762245, 0.006435], [3.508377, 0.00352, 3.51362], [3.517787, 1.759565, 5.27788], [5.272375, 0.003672, 5.277906], [5.27279, 1.759477, 3.523317], [3.508042, 0.003339, 7.041614], [3.519501, 1.763657, 8.787348], [5.271956, 0.003033, 8.789423], [5.27209, 1.759625, 7.032425], [3.508377, 3.510349, 0.006791], [3.517787, 5.274609, 1.762836], [5.27279, 3.520046, 1.762748], [5.272375, 5.274635, 0.006943], [3.518703, 3.520532, 3.523803], [3.516147, 5.274349, 5.27762], [5.272619, 3.51776, 5.277793], [5.272619, 5.274522, 3.521031], [3.517874, 3.519448, 7.032182], [3.517918, 5.273764, 8.792264], [5.272222, 3.519559, 8.792539], [5.272296, 5.273929, 7.033707], [3.508042, 7.038343, 0.00661], [3.519501, 8.784077, 1.766928], [5.27209, 7.029154, 1.762896], [5.271956, 8.786152, 0.006304], [3.517874, 7.028911, 3.522719], [3.517918, 8.788993, 5.277035], [5.272296, 7.030436, 5.2772], [5.272222, 8.789268, 3.52283], [3.51749, 7.028758, 7.032029], [3.519076, 8.784883, 8.788154], [5.271591, 7.028419, 8.791826], [5.271591, 8.788555, 7.03169], [7.013612, 0.005038, 0.008309], [7.025242, 1.764352, 1.767623], [8.758434, 0.006924, 1.792984], [8.758434, 1.789713, 0.010195], [7.036974, 0.003426, 3.512897], [7.027311, 1.759471, 5.277363], [8.784291, 0.003207, 5.276895], [8.782256, 1.764146, 3.524977], [7.033778, 0.003382, 7.038953], [7.025659, 1.763546, 8.787718], [8.753335, 0.004393, 8.75934], [8.782679, 1.763754, 7.031403], [7.036974, 3.509626, 0.006697], [7.027311, 5.274092, 1.762742], [8.782256, 3.521706, 1.767417], [8.784291, 5.273624, 0.006478], [7.026842, 3.519837, 3.523108], [7.028588, 5.273969, 5.27724], [8.787192, 3.519288, 5.277258], [8.787192, 5.273987, 3.522559], [7.026897, 3.519058, 7.032208], [7.026401, 5.273199, 8.792137], [8.783164, 3.521221, 8.788313], [8.786433, 5.272958, 7.031617], [7.033778, 7.035683, 0.006653], [7.025659, 8.784447, 1.766817], [8.782679, 7.028132, 1.767025], [8.753335, 8.756069, 0.007664], [7.026897, 7.028937, 3.522329], [7.026401, 8.788866, 5.27647], [8.786433, 7.028346, 5.276229], [8.783164, 8.785042, 3.524492], [7.026588, 7.028382, 7.031653], [7.024443, 8.783855, 8.787126], [8.781451, 7.025648, 8.786712], [8.781451, 8.783441, 7.028919]]}, "relaxed_by_dft_angstrom": {"symbols": ["S", "Co", "Co", "Co", "Co", "Co", "Co", "Co", "Co", "Co", "Co", "Co", "Co", "Co", "Co", "Co", "Co", "Co", "Co", "Co", "Co", "Co", "Co", "Co", "Co", "Co", "Co", "Co", "Co", "Co", "Co", "Co", "Co", "Co", "Co", "Co", "Co", "Co", "Co", "Co", "Co", "Co", "Co", "Co", "Co", "Co", "Co", "Co", "Co", "Co", "Co", "Co", "Co", "Co", "Co", "Co", "Co", "Co", "Co", "Co", "Co", "Co", "Co", "Co", "Co", "Co", "Co", "Co", "Co", "Co", "Co", "Co", "Co", "Co", "Co", "Co", "Co", "Co", "Co", "Co", "Co", "Co", "Co", "Co", "Co", "Co", "Co", "Co", "Co", "Co", "Co", "Co", "Co", "Co", "Co", "Co", "Co", "Co", "Co", "Co", "Co", "Co", "Co", "Co", "Co", "Co", "Co", "Co"], "cell": [[10.5414, 0.0, 0.0], [0.0, 10.5414, 0.0], [0.0, 0.0, 10.5414]], "positions": [[-0.000334, -0.003095, 0.000176], [0.000398, 1.77866, 1.781931], [1.776548, 0.001503, 1.782161], [1.776548, 1.77889, 0.004774], [0.001247, 0.00318, 3.536528], [0.001151, 1.763036, 5.276466], [1.76151, 0.002571, 5.276369], [1.760563, 1.761801, 3.520214], [0.00143, 0.003236, 7.018784], [0.001166, 1.784537, 8.76915], [1.783224, 0.002589, 8.768184], [1.760064, 1.761363, 7.032376], [0.001247, 3.533257, 0.006451], [0.001151, 5.273195, 1.766307], [1.760563, 3.516943, 1.765072], [1.76151, 5.273098, 0.005842], [0.001019, 3.509683, 3.512954], [0.001423, 5.273791, 5.277062], [1.757403, 3.517616, 5.275817], [1.757403, 5.272546, 3.520887], [0.001065, 3.512596, 7.038324], [0.001229, 5.272919, 8.787346], [1.760807, 3.518278, 8.786949], [1.758354, 5.273176, 7.031973], [0.00143, 7.015513, 0.006507], [0.001166, 8.765879, 1.787808], [1.760064, 7.029105, 1.764634], [1.783224, 8.764913, 0.00586], [0.001065, 7.035053, 3.515867], [0.001229, 8.784075, 5.27619], [1.758354, 7.028702, 5.276447], [1.760807, 8.783678, 3.521549], [0.001093, 7.036842, 7.040113], [0.001389, 8.766653, 8.769924], [1.759705, 7.029525, 8.788333], [1.759705, 8.785062, 7.032795], [3.531909, 0.002987, 0.006258], [3.515266, 1.761637, 1.764908], [5.271851, 0.002597, 1.766369], [5.271851, 1.763098, 0.005868], [3.508201, 0.002465, 3.513237], [3.516006, 1.759001, 5.27573], [5.271942, 0.003109, 5.276371], [5.271371, 1.758768, 3.520513], [3.511132, 0.002393, 7.038132], [3.516766, 1.76209, 8.787047], [5.271673, 0.0027, 8.78723], [5.271775, 1.75991, 7.031851], [3.508201, 3.509966, 0.005736], [3.516006, 5.272459, 1.762272], [5.271371, 3.517242, 1.762039], [5.271942, 5.2731, 0.00638], [3.51607, 3.517428, 3.520699], [3.515663, 5.272991, 5.276262], [5.27168, 3.516882, 5.276184], [5.27168, 5.272913, 3.520153], [3.516226, 3.517823, 7.031718], [3.516682, 5.27288, 8.790413], [5.271625, 3.518133, 8.790585], [5.271799, 5.273138, 7.031879], [3.511132, 7.034861, 0.005664], [3.516766, 8.783776, 1.765361], [5.271775, 7.02858, 1.763181], [5.271673, 8.783959, 0.005971], [3.516226, 7.028447, 3.521094], [3.516682, 8.787142, 5.276151], [5.271799, 7.028608, 5.276409], [5.271625, 8.787314, 3.521404], [3.51655, 7.028756, 7.032027], [3.517166, 8.784175, 8.787446], [5.27195, 7.028273, 8.789775], [5.27195, 8.786504, 7.031544], [7.012999, 0.003104, 0.006375], [7.027927, 1.761517, 1.764788], [8.765575, 0.002222, 1.78574], [8.765575, 1.782469, 0.005493], [7.034186, 0.002411, 3.515052], [7.027454, 1.759554, 5.27611], [8.782453, 0.002607, 5.276257], [8.782392, 1.762083, 3.521145], [7.033971, 0.002322, 7.038928], [7.027451, 1.761546, 8.787793], [8.762868, 0.002897, 8.768577], [8.783518, 1.761201, 7.032535], [7.034186, 3.511782, 0.005682], [7.027454, 5.272839, 1.762825], [8.782392, 3.517874, 1.765354], [8.782453, 5.272986, 0.005878], [7.027157, 3.517649, 3.52092], [7.0275, 5.273143, 5.276414], [8.786033, 3.518086, 5.276112], [8.786033, 5.272841, 3.521357], [7.027447, 3.518096, 7.031971], [7.027066, 5.27322, 8.790043], [8.782682, 3.518569, 8.787173], [8.785276, 5.273411, 7.031879], [7.033971, 7.035657, 0.005593], [7.027451, 8.784522, 1.764817], [8.783518, 7.029264, 1.764472], [8.762868, 8.765306, 0.006168], [7.027447, 7.0287, 3.521367], [7.027066, 8.786772, 5.276491], [8.785276, 7.028608, 5.276682], [8.782682, 8.783902, 3.52184], [7.027486, 7.028871, 7.032142], [7.027796, 8.785171, 8.788442], [8.784276, 7.030096, 8.788867], [8.784276, 8.785596, 7.033367]]}}, {"cell": "clean Σ5(210) tilt boundary", "dft_version": "0.2.0", "k_mesh": [5, 4, 2], "energy_eV": -451566.4246210194, "stress_GPa": [[1.6314, -0.0106, 0.0351], [-0.0106, 3.216, 0.0229], [0.0351, 0.0229, 0.1059]], "total_site_moment_bohr_magnetons": 171.86, "start_made_by": "relaxation in the learned potential PET-OMat", "start_angstrom": {"symbols": ["Co", "Co", "Co", "Co", "Co", "Co", "Co", "Co", "Co", "Co", "Co", "Co", "Co", "Co", "Co", "Co", "Co", "Co", "Co", "Co", "Co", "Co", "Co", "Co", "Co", "Co", "Co", "Co", "Co", "Co", "Co", "Co", "Co", "Co", "Co", "Co", "Co", "Co", "Co", "Co", "Co", "Co", "Co", "Co", "Co", "Co", "Co", "Co", "Co", "Co", "Co", "Co", "Co", "Co", "Co", "Co", "Co", "Co", "Co", "Co", "Co", "Co", "Co", "Co", "Co", "Co", "Co", "Co", "Co", "Co", "Co", "Co", "Co", "Co", "Co", "Co", "Co", "Co", "Co", "Co", "Co", "Co", "Co", "Co", "Co", "Co", "Co", "Co"], "cell": [[7.0276, 0.0, 0.0], [0.0, 7.857096, -0.0], [-1.7569, -0.78571, 17.805987]], "positions": [[1.753147, 3.133728, 14.070207], [3.510207, 4.693011, 14.590036], [1.753363, 6.259583, 15.442981], [1.753302, 3.944539, 16.295298], [3.510115, 5.486709, 17.005949], [5.267083, -0.78548, 17.817278], [1.753352, 1.585137, 0.82262], [3.510165, 3.127307, 1.533271], [3.510104, 0.812263, 2.385587], [1.75326, 2.378835, 3.238532], [3.510319, 3.938118, 3.758361], [1.752694, 5.520577, 12.975297], [1.753119, 3.137698, 11.877654], [3.509909, 4.696283, 11.354159], [3.509965, 2.325697, 10.513047], [1.753144, 3.947771, 9.649158], [1.753283, 1.571649, 8.914284], [3.510322, 3.124075, 8.17941], [1.753502, 4.74615, 7.315522], [1.753558, 2.375563, 6.474409], [3.510348, 3.934149, 5.950914], [3.510773, 1.551269, 4.853271], [3.510047, 7.062276, 14.070207], [5.267107, 0.764463, 14.590036], [3.510263, 2.331036, 15.442981], [3.510202, 0.015991, 16.295298], [5.267015, 1.558161, 17.005949], [-0.003617, 3.143068, 17.817278], [3.510252, 5.513685, 0.82262], [5.267065, 7.055855, 1.533271], [5.267004, 4.740811, 2.385587], [3.51016, 6.307383, 3.238532], [5.267219, 0.00957, 3.758361], [3.509594, 1.59203, 12.975297], [3.510019, 7.066245, 11.877654], [5.266809, 0.767735, 11.354159], [5.266865, 6.254244, 10.513047], [3.510044, 0.019223, 9.649158], [3.510183, 5.500197, 8.914284], [5.267222, 7.052623, 8.17941], [3.510402, 0.817602, 7.315522], [3.510458, 6.304111, 6.474409], [5.267248, 0.005601, 5.950914], [5.267673, 5.479817, 4.853271], [5.266947, 3.133728, 14.070207], [-0.003593, 4.693011, 14.590036], [5.267163, 6.259583, 15.442981], [5.267102, 3.944539, 16.295298], [-0.003685, 5.486709, 17.005949], [1.753283, -0.78548, 17.817278], [5.267152, 1.585137, 0.82262], [-0.003635, 3.127307, 1.533271], [-0.003696, 0.812263, 2.385587], [5.26706, 2.378835, 3.238532], [-0.003481, 3.938118, 3.758361], [5.266494, 5.520577, 12.975297], [5.266919, 3.137698, 11.877654], [-0.003891, 4.696283, 11.354159], [-0.003835, 2.325697, 10.513047], [5.266944, 3.947771, 9.649158], [5.267083, 1.571649, 8.914284], [-0.003478, 3.124075, 8.17941], [5.267302, 4.74615, 7.315522], [5.267358, 2.375563, 6.474409], [-0.003452, 3.934149, 5.950914], [-0.003027, 1.551269, 4.853271], [-0.003753, 7.062276, 14.070207], [1.753307, 0.764463, 14.590036], [-0.003537, 2.331036, 15.442981], [-0.003598, 0.015991, 16.295298], [1.753215, 1.558161, 17.005949], [3.510183, 3.143068, 17.817278], [-0.003548, 5.513685, 0.82262], [1.753265, 7.055855, 1.533271], [1.753204, 4.740811, 2.385587], [-0.00364, 6.307383, 3.238532], [1.753419, 0.00957, 3.758361], [-0.004206, 1.59203, 12.975297], [-0.003781, 7.066245, 11.877654], [1.753009, 0.767735, 11.354159], [1.753065, 6.254244, 10.513047], [-0.003756, 0.019223, 9.649158], [-0.003617, 5.500197, 8.914284], [1.753422, 7.052623, 8.17941], [-0.003398, 0.817602, 7.315522], [-0.003342, 6.304111, 6.474409], [1.753448, 0.005601, 5.950914], [1.753873, 5.479817, 4.853271]]}, "relaxed_by_dft_angstrom": {"symbols": ["Co", "Co", "Co", "Co", "Co", "Co", "Co", "Co", "Co", "Co", "Co", "Co", "Co", "Co", "Co", "Co", "Co", "Co", "Co", "Co", "Co", "Co", "Co", "Co", "Co", "Co", "Co", "Co", "Co", "Co", "Co", "Co", "Co", "Co", "Co", "Co", "Co", "Co", "Co", "Co", "Co", "Co", "Co", "Co", "Co", "Co", "Co", "Co", "Co", "Co", "Co", "Co", "Co", "Co", "Co", "Co", "Co", "Co", "Co", "Co", "Co", "Co", "Co", "Co", "Co", "Co", "Co", "Co", "Co", "Co", "Co", "Co", "Co", "Co", "Co", "Co", "Co", "Co", "Co", "Co", "Co", "Co", "Co", "Co", "Co", "Co", "Co", "Co"], "cell": [[7.0276, 0.0, 0.0], [0.0, 7.857096, 0.0], [-1.7569, -0.78571, 17.805987]], "positions": [[1.753403, 3.126752, 14.063715], [3.510309, 4.68473, 14.605615], [1.753304, 6.254845, 15.459917], [1.75337, 3.94184, 16.287407], [3.510266, 5.491234, 17.007361], [5.267083, -0.78548, 17.817278], [1.753201, 1.580612, 0.821207], [3.510097, 3.130007, 1.541161], [3.510163, 0.817001, 2.368651], [1.753158, 2.387116, 3.222953], [3.510063, 3.945094, 3.764853], [1.753025, 5.52484, 12.976732], [1.752983, 3.131037, 11.879602], [3.509924, 4.687573, 11.351225], [3.509956, 2.321942, 10.498071], [1.753191, 3.946679, 9.653115], [1.753283, 1.571649, 8.914284], [3.510276, 3.125167, 8.175454], [1.753511, 4.749904, 7.330497], [1.753543, 2.384273, 6.477343], [3.510484, 3.940809, 5.948966], [3.510442, 1.547006, 4.851836], [3.510303, 7.0553, 14.063715], [5.267209, 0.756182, 14.605615], [3.510204, 2.326297, 15.459917], [3.51027, 0.013292, 16.287407], [5.267166, 1.562686, 17.007361], [-0.003617, 3.143068, 17.817278], [3.510101, 5.50916, 0.821207], [5.266997, 7.058555, 1.541161], [5.267063, 4.745549, 2.368651], [3.510058, 6.315664, 3.222953], [5.266963, 0.016546, 3.764853], [3.509925, 1.596292, 12.976732], [3.509883, 7.059585, 11.879602], [5.266824, 0.759025, 11.351225], [5.266856, 6.25049, 10.498071], [3.510091, 0.018131, 9.653115], [3.510183, 5.500197, 8.914284], [5.267176, 7.053715, 8.175454], [3.510411, 0.821356, 7.330497], [3.510443, 6.312821, 6.477343], [5.267384, 0.012261, 5.948966], [5.267342, 5.475554, 4.851836], [5.267203, 3.126752, 14.063715], [-0.003491, 4.68473, 14.605615], [5.267104, 6.254845, 15.459917], [5.26717, 3.94184, 16.287407], [-0.003534, 5.491234, 17.007361], [1.753283, -0.78548, 17.817278], [5.267001, 1.580612, 0.821207], [-0.003703, 3.130007, 1.541161], [-0.003637, 0.817001, 2.368651], [5.266958, 2.387116, 3.222953], [-0.003737, 3.945094, 3.764853], [5.266825, 5.52484, 12.976732], [5.266783, 3.131037, 11.879602], [-0.003876, 4.687573, 11.351225], [-0.003844, 2.321942, 10.498071], [5.266991, 3.946679, 9.653115], [5.267083, 1.571649, 8.914284], [-0.003524, 3.125167, 8.175454], [5.267311, 4.749904, 7.330497], [5.267343, 2.384273, 6.477343], [-0.003316, 3.940809, 5.948966], [-0.003358, 1.547006, 4.851836], [-0.003497, 7.0553, 14.063715], [1.753409, 0.756182, 14.605615], [-0.003596, 2.326297, 15.459917], [-0.00353, 0.013292, 16.287407], [1.753366, 1.562686, 17.007361], [3.510183, 3.143068, 17.817278], [-0.003699, 5.50916, 0.821207], [1.753197, 7.058555, 1.541161], [1.753263, 4.745549, 2.368651], [-0.003742, 6.315664, 3.222953], [1.753163, 0.016546, 3.764853], [-0.003875, 1.596292, 12.976732], [-0.003917, 7.059585, 11.879602], [1.753024, 0.759025, 11.351225], [1.753056, 6.25049, 10.498071], [-0.003709, 0.018131, 9.653115], [-0.003617, 5.500197, 8.914284], [1.753376, 7.053715, 8.175454], [-0.003389, 0.821356, 7.330497], [-0.003357, 6.312821, 6.477343], [1.753584, 0.012261, 5.948966], [1.753542, 5.475554, 4.851836]]}}, {"cell": "Σ5(210) tilt boundary with one S", "site": "interstitial, 11 neighbours at 2.13–2.92 Å and the next at 3.54", "energy_from_the_grain_eV": -1.806, "dft_version": "0.2.0", "k_mesh": [5, 4, 2], "energy_eV": -452472.66718994686, "stress_GPa": [[-0.1873, -0.0048, 0.003], [-0.0048, 1.3306, -0.013], [0.003, -0.013, -2.0857]], "total_site_moment_bohr_magnetons": 170.57, "start_made_by": "relaxation in the learned potential PET-OMat", "start_angstrom": {"symbols": ["Co", "Co", "Co", "Co", "Co", "Co", "Co", "Co", "Co", "Co", "Co", "Co", "Co", "Co", "Co", "Co", "Co", "Co", "Co", "Co", "Co", "Co", "Co", "Co", "Co", "Co", "Co", "Co", "Co", "Co", "Co", "Co", "Co", "Co", "Co", "Co", "Co", "Co", "Co", "Co", "Co", "Co", "Co", "Co", "Co", "Co", "Co", "Co", "Co", "Co", "Co", "Co", "Co", "Co", "Co", "Co", "Co", "Co", "Co", "Co", "Co", "Co", "Co", "Co", "Co", "Co", "Co", "Co", "Co", "Co", "Co", "Co", "Co", "Co", "Co", "Co", "Co", "Co", "Co", "Co", "Co", "Co", "Co", "Co", "Co", "Co", "Co", "Co", "S"], "cell": [[7.0276, 0.0, 0.0], [0.0, 7.857096, 0.0], [-1.7569, -0.78571, 17.805987]], "positions": [[1.754819, 3.11712, 14.081011], [3.500487, 4.66374, 14.648348], [1.755064, 6.237192, 15.526024], [1.755461, 3.929509, 16.323198], [3.512568, 5.478057, 17.045644], [5.268169, -0.786189, 17.847358], [1.758729, 1.581242, 0.864883], [3.512011, 3.131988, 1.574258], [3.514027, 0.824265, 2.393957], [1.754668, 2.400204, 3.253058], [3.511655, 3.960887, 3.77433], [1.754247, 5.51318, 12.981506], [1.75486, 3.124198, 11.877851], [3.499849, 4.669409, 11.319679], [3.500132, 2.333409, 10.45771], [1.755594, 3.94096, 9.632407], [1.755422, 1.575741, 8.872968], [3.506441, 3.129422, 8.146703], [1.756477, 4.758653, 7.318677], [1.755444, 2.398548, 6.439514], [3.510422, 3.960681, 5.944611], [3.510058, 1.553492, 4.847246], [3.447425, 7.017449, 14.118037], [5.268705, 0.819854, 14.832774], [3.502067, 2.331396, 15.51169], [3.504275, 0.005158, 16.337646], [5.268725, 1.574066, 17.105036], [0.001668, 3.140272, 17.858711], [3.511967, 5.507895, 0.851038], [5.270627, 7.059211, 1.563648], [5.269001, 4.755013, 2.391567], [3.512543, 6.3275, 3.245052], [5.271265, 0.025953, 3.772551], [3.480321, 1.627644, 12.98023], [3.443094, 7.024283, 11.834839], [5.268416, 0.82567, 11.128083], [5.268615, 6.217047, 10.447287], [3.502718, 0.015841, 9.613154], [3.513809, 5.49593, 8.88718], [5.269307, 7.061744, 8.159494], [3.506313, 0.833067, 7.298133], [3.513608, 6.324875, 6.461752], [5.269616, 0.023988, 5.945265], [5.269418, 5.486262, 4.855687], [5.269127, 3.140227, 14.08056], [0.00953, 4.663282, 14.651259], [5.268008, 6.221051, 15.524417], [5.26844, 3.921631, 16.321877], [-0.002667, 5.477346, 17.044762], [1.75532, -0.794614, 17.863197], [5.264754, 1.581715, 0.863757], [-0.002309, 3.137903, 1.586494], [-0.003904, 0.826284, 2.386304], [5.268722, 2.399471, 3.256063], [-0.001584, 3.96322, 3.781132], [5.27113, 5.436144, 12.98041], [5.269609, 3.145483, 11.872585], [0.010189, 4.669465, 11.31597], [0.010015, 2.332603, 10.45798], [5.2688, 3.932713, 9.630873], [5.268778, 1.594504, 8.82157], [0.004392, 3.128629, 8.148653], [5.268249, 4.758269, 7.320946], [5.268538, 2.405849, 6.424046], [0.001171, 3.9611, 5.949338], [0.00104, 1.554785, 4.845825], [0.062455, 7.016381, 14.118566], [1.755208, 0.769563, 14.669342], [0.007857, 2.33126, 15.512478], [0.005444, 0.004634, 16.338261], [1.754786, 1.557458, 17.056056], [3.507943, 3.140084, 17.858417], [-0.002509, 5.50711, 0.845803], [1.752614, 7.058168, 1.560557], [1.754639, 4.755756, 2.39147], [-0.002953, 6.325619, 3.241383], [1.752775, 0.026752, 3.763343], [0.030598, 1.626129, 12.98113], [0.067097, 7.024142, 11.834994], [1.755263, 0.777893, 11.294237], [1.75483, 6.23541, 10.440084], [0.007687, 0.015865, 9.613301], [-0.003281, 5.495578, 8.885888], [1.755495, 7.051782, 8.138955], [0.00479, 0.833658, 7.297697], [-0.003325, 6.325247, 6.461786], [1.75583, 0.020268, 5.93306], [1.755359, 5.488962, 4.853777], [5.268656, -0.190455, 12.972136]]}, "relaxed_by_dft_angstrom": {"symbols": ["Co", "Co", "Co", "Co", "Co", "Co", "Co", "Co", "Co", "Co", "Co", "Co", "Co", "Co", "Co", "Co", "Co", "Co", "Co", "Co", "Co", "Co", "Co", "Co", "Co", "Co", "Co", "Co", "Co", "Co", "Co", "Co", "Co", "Co", "Co", "Co", "Co", "Co", "Co", "Co", "Co", "Co", "Co", "Co", "Co", "Co", "Co", "Co", "Co", "Co", "Co", "Co", "Co", "Co", "Co", "Co", "Co", "Co", "Co", "Co", "Co", "Co", "Co", "Co", "Co", "Co", "Co", "Co", "Co", "Co", "Co", "Co", "Co", "Co", "Co", "Co", "Co", "Co", "Co", "Co", "Co", "Co", "Co", "Co", "Co", "Co", "Co", "Co", "S"], "cell": [[7.0276, 0.0, 0.0], [0.0, 7.857096, 0.0], [-1.7569, -0.78571, 17.805987]], "positions": [[1.755381, 3.112913, 14.080817], [3.502022, 4.666688, 14.639211], [1.754977, 6.235348, 15.514317], [1.755109, 3.931367, 16.325702], [3.512789, 5.479979, 17.048016], [5.268541, -0.781947, 17.852382], [1.758876, 1.585776, 0.86252], [3.512557, 3.134866, 1.569605], [3.513138, 0.828651, 2.396668], [1.753704, 2.403552, 3.252554], [3.511338, 3.959638, 3.773904], [1.755068, 5.488104, 12.986202], [1.755353, 3.117687, 11.873582], [3.500196, 4.672447, 11.332325], [3.499755, 2.329071, 10.460387], [1.754984, 3.940423, 9.627461], [1.75515, 1.574544, 8.873397], [3.506165, 3.132657, 8.147809], [1.755672, 4.758283, 7.31564], [1.756214, 2.400117, 6.444433], [3.511057, 3.96048, 5.943262], [3.509806, 1.556485, 4.847856], [3.440549, 7.017154, 14.123676], [5.269386, 0.819867, 14.822015], [3.503112, 2.328221, 15.506246], [3.505295, 0.007663, 16.331047], [5.269104, 1.571219, 17.092825], [0.002221, 3.145019, 17.857785], [3.511988, 5.512666, 0.850693], [5.269238, 7.062264, 1.560785], [5.268497, 4.758551, 2.396336], [3.511622, 6.330413, 3.252646], [5.271358, 0.027579, 3.770763], [3.48418, 1.63622, 12.980731], [3.437803, 7.02485, 11.828068], [5.268903, 0.832839, 11.119622], [5.269005, 6.217555, 10.452804], [3.502924, 0.01763, 9.616571], [3.512651, 5.4956, 8.88353], [5.269193, 7.062963, 8.157773], [3.507527, 0.833429, 7.297405], [3.513173, 6.326419, 6.471089], [5.267969, 0.025196, 5.944302], [5.26977, 5.48844, 4.857078], [5.268508, 3.134602, 14.086171], [0.007985, 4.666662, 14.638667], [5.268938, 6.222823, 15.516859], [5.268889, 3.924844, 16.323316], [-0.002795, 5.479752, 17.047583], [1.755191, -0.7889, 17.862567], [5.26502, 1.586063, 0.862213], [-0.002309, 3.139809, 1.579651], [-0.00306, 0.829384, 2.390035], [5.270223, 2.403184, 3.257488], [-0.001135, 3.963209, 3.778976], [5.268253, 5.369002, 12.9821], [5.268771, 3.142153, 11.870211], [0.010019, 4.672283, 11.333215], [0.010449, 2.329318, 10.460887], [5.268966, 3.930032, 9.631613], [5.269087, 1.59146, 8.827226], [0.004395, 3.13192, 8.149134], [5.268919, 4.757846, 7.319552], [5.268219, 2.405223, 6.43247], [-0.000405, 3.958629, 5.946367], [0.000666, 1.55549, 4.848024], [0.069445, 7.017124, 14.123898], [1.754858, 0.778569, 14.65471], [0.00711, 2.328944, 15.505769], [0.004814, 0.007733, 16.331231], [1.754846, 1.558475, 17.053116], [3.507923, 3.145037, 17.857586], [-0.001958, 5.51093, 0.848096], [1.754461, 7.062437, 1.558872], [1.755302, 4.758636, 2.395212], [-0.001817, 6.329742, 3.24634], [1.75243, 0.028916, 3.76589], [0.025726, 1.636522, 12.980725], [0.072215, 7.024966, 11.828582], [1.755179, 0.78573, 11.305866], [1.754914, 6.226787, 10.453129], [0.007476, 0.017964, 9.61669], [-0.002285, 5.49539, 8.883916], [1.755082, 7.05307, 8.143481], [0.003145, 0.833938, 7.295482], [-0.002119, 6.327035, 6.470655], [1.756627, 0.022869, 5.937618], [1.754561, 5.4908, 4.854463], [5.268667, -0.225135, 12.963045]]}}, {"cell": "Σ5(210) tilt boundary with one S", "site": "in place of one Co, 0.4 Å from site 1, with like sites only 2.18 Å apart, 9 neighbours at 2.16–2.53 Å and the next at 3.11", "energy_from_the_grain_eV": -1.739, "dft_version": "0.2.0", "k_mesh": [5, 4, 2], "energy_eV": -447341.09925525426, "stress_GPa": [[1.3795, -0.0016, 0.0121], [-0.0016, 3.1123, -0.7196], [0.0121, -0.7196, 0.909]], "total_site_moment_bohr_magnetons": 169.81, "start_made_by": "relaxation in the learned potential PET-OMat", "start_angstrom": {"symbols": ["Co", "Co", "Co", "Co", "Co", "Co", "Co", "Co", "Co", "Co", "Co", "Co", "Co", "Co", "Co", "Co", "Co", "Co", "Co", "Co", "Co", "Co", "Co", "Co", "Co", "Co", "Co", "Co", "Co", "Co", "Co", "Co", "Co", "Co", "Co", "Co", "Co", "Co", "Co", "Co", "Co", "Co", "Co", "Co", "Co", "Co", "Co", "Co", "Co", "Co", "Co", "Co", "Co", "Co", "Co", "Co", "Co", "Co", "Co", "Co", "Co", "Co", "Co", "Co", "Co", "Co", "Co", "Co", "Co", "Co", "Co", "Co", "Co", "Co", "Co", "Co", "Co", "Co", "S", "Co", "Co", "Co", "Co", "Co", "Co", "Co", "Co", "Co"], "cell": [[7.0276, 0.0, 0.0], [0.0, 7.857096, 0.0], [-1.7569, -0.78571, 17.805987]], "positions": [[1.825802, 3.300334, 14.057464], [3.509822, 4.851596, 14.68618], [1.69354, 6.402239, 15.395254], [1.743589, 4.075186, 16.299471], [3.509779, 5.627249, 16.99203], [5.275671, -0.682607, 17.787543], [1.752849, 1.666406, 0.792587], [3.510537, 3.217839, 1.542423], [3.508294, 0.892017, 2.34862], [1.752687, 2.447273, 3.220466], [3.508691, 3.997208, 3.775089], [1.861176, 5.557672, 12.988798], [1.839988, 3.001198, 11.863527], [3.510684, 4.62059, 11.327234], [3.509811, 2.025632, 10.547659], [1.760059, 3.810338, 9.670954], [1.735198, 1.434153, 8.956749], [3.511285, 2.987364, 8.222874], [1.756226, 4.62854, 7.331816], [1.746221, 2.267523, 6.537699], [3.511194, 3.817552, 5.965251], [3.508961, 1.523671, 4.85498], [3.509543, 7.188683, 14.035673], [5.294742, 0.90706, 14.5815], [3.509254, 2.443396, 15.479316], [3.509262, 0.130578, 16.25383], [5.278465, 1.673601, 17.001172], [-0.004153, 3.253195, 17.834489], [3.512909, 5.611706, 0.829846], [5.266442, 7.149777, 1.536857], [5.265165, 4.826465, 2.372481], [3.509926, 6.38094, 3.256907], [5.266614, 0.084622, 3.754547], [3.510411, 1.59049, 13.013123], [3.510542, 7.096838, 11.824754], [5.500078, 0.585519, 11.725977], [5.248945, 6.115849, 10.466849], [3.511299, -0.134406, 9.60501], [3.510983, 5.372826, 8.917599], [5.278138, 6.938137, 8.173916], [3.511686, 0.708035, 7.31765], [3.510919, 6.207578, 6.486999], [5.275552, -0.088709, 5.937148], [5.265642, 5.440221, 4.860001], [5.193371, 3.299451, 14.057208], [-0.005069, 4.814235, 14.538123], [5.324715, 6.40258, 15.396005], [5.275628, 4.074691, 16.299671], [-0.004335, 5.606555, 16.993807], [1.743334, -0.682759, 17.787232], [5.266176, 1.672219, 0.806095], [-0.005062, 3.216665, 1.539882], [-0.002651, 0.892422, 2.349624], [5.266235, 2.448704, 3.228491], [-0.003223, 3.999243, 3.767664], [5.158611, 5.557706, 12.9896], [5.180151, 3.00078, 11.862757], [-0.003865, 4.464804, 11.510507], [-0.003311, 2.209882, 10.52748], [5.261976, 3.811395, 9.671189], [5.286107, 1.434383, 8.958046], [-0.003297, 2.998841, 8.202259], [5.265642, 4.628359, 7.330746], [5.275518, 2.266962, 6.534986], [-0.001845, 3.828828, 5.953487], [-0.001557, 1.523542, 4.858573], [-0.00441, 7.288637, 13.756872], [1.724668, 0.907437, 14.582286], [-0.004018, 2.493497, 15.485587], [-0.004197, 0.115412, 16.185422], [1.740916, 1.6737, 17.002293], [3.509194, 3.252528, 17.814963], [-0.007732, 5.611123, 0.830953], [1.752595, 7.142713, 1.537233], [1.754233, 4.827525, 2.37551], [-0.004569, 6.380671, 3.257672], [1.752779, 0.082388, 3.756237], [-0.003639, 1.988836, 13.081684], [-0.002079, 6.651395, 11.711527], [1.520051, 0.585174, 11.726885], [1.772561, 6.11493, 10.465152], [-0.002713, -0.104976, 9.689979], [-0.003452, 5.354404, 8.898789], [1.743522, 6.938, 8.173713], [-0.003368, 0.687022, 7.361608], [-0.003167, 6.200065, 6.48913], [1.747681, -0.087397, 5.938591], [1.755316, 5.441512, 4.862389]]}, "relaxed_by_dft_angstrom": {"symbols": ["Co", "Co", "Co", "Co", "Co", "Co", "Co", "Co", "Co", "Co", "Co", "Co", "Co", "Co", "Co", "Co", "Co", "Co", "Co", "Co", "Co", "Co", "Co", "Co", "Co", "Co", "Co", "Co", "Co", "Co", "Co", "Co", "Co", "Co", "Co", "Co", "Co", "Co", "Co", "Co", "Co", "Co", "Co", "Co", "Co", "Co", "Co", "Co", "Co", "Co", "Co", "Co", "Co", "Co", "Co", "Co", "Co", "Co", "Co", "Co", "Co", "Co", "Co", "Co", "Co", "Co", "Co", "Co", "Co", "Co", "Co", "Co", "Co", "Co", "Co", "Co", "Co", "Co", "S", "Co", "Co", "Co", "Co", "Co", "Co", "Co", "Co", "Co"], "cell": [[7.0276, 0.0, 0.0], [0.0, 7.857096, 0.0], [-1.7569, -0.78571, 17.805987]], "positions": [[1.81326, 3.28636, 14.054903], [3.510301, 4.836212, 14.685326], [1.708502, 6.386712, 15.392285], [1.746729, 4.063201, 16.29671], [3.510383, 5.612144, 16.996613], [5.273383, -0.692458, 17.791546], [1.753049, 1.663045, 0.790219], [3.508902, 3.210711, 1.53724], [3.507451, 0.884745, 2.347482], [1.753609, 2.439715, 3.22644], [3.511531, 3.989691, 3.775492], [1.876065, 5.522958, 12.984394], [1.821494, 3.013111, 11.858419], [3.510016, 4.615719, 11.324149], [3.509823, 2.071587, 10.554429], [1.751365, 3.837025, 9.662249], [1.739067, 1.446277, 8.970457], [3.510113, 3.004789, 8.214779], [1.754832, 4.646203, 7.326238], [1.744546, 2.280581, 6.544445], [3.509503, 3.832812, 5.967194], [3.509436, 1.525949, 4.874949], [3.510581, 7.195792, 14.035378], [5.299635, 0.895352, 14.575182], [3.510252, 2.430918, 15.453112], [3.509865, 0.123938, 16.259642], [5.274075, 1.664494, 16.996353], [-0.00358, 3.247529, 17.832004], [3.51122, 5.60471, 0.825959], [5.267466, 7.143494, 1.536173], [5.266253, 4.816727, 2.365714], [3.510917, 6.370386, 3.247241], [5.264673, 0.073874, 3.760834], [3.510068, 1.600401, 13.003442], [3.509854, 7.087663, 11.834337], [5.488882, 0.588989, 11.712813], [5.240683, 6.133921, 10.453852], [3.51017, -0.108873, 9.638611], [3.510183, 5.387418, 8.907487], [5.279139, 6.952713, 8.172833], [3.510539, 0.724048, 7.330372], [3.509963, 6.225015, 6.496051], [5.270628, -0.07163, 5.94325], [5.263009, 5.446438, 4.870643], [5.207388, 3.286604, 14.055445], [-0.003451, 4.809605, 14.569179], [5.312252, 6.386909, 15.39289], [5.273993, 4.062913, 16.297757], [-0.003496, 5.596594, 16.997983], [1.747171, -0.692915, 17.79169], [5.267378, 1.668505, 0.806857], [-0.002552, 3.209637, 1.535975], [-0.001068, 0.884925, 2.351256], [5.266361, 2.441262, 3.228106], [-0.005547, 3.993757, 3.770024], [5.144354, 5.522974, 12.984184], [5.1983, 3.013183, 11.858888], [-0.003991, 4.478206, 11.434239], [-0.003872, 2.212671, 10.533598], [5.268651, 3.836966, 9.661997], [5.280805, 1.446128, 8.970961], [-0.00374, 3.012886, 8.204714], [5.265473, 4.645878, 7.325094], [5.275765, 2.280512, 6.543346], [-0.002757, 3.839847, 5.955546], [-0.003017, 1.525056, 4.872944], [-0.00304, 7.246397, 13.80369], [1.721148, 0.895675, 14.574554], [-0.0034, 2.482017, 15.475361], [-0.002957, 0.105813, 16.194862], [1.746609, 1.665096, 16.997108], [3.510271, 3.243645, 17.814079], [-0.004766, 5.604684, 0.827968], [1.752889, 7.138667, 1.536205], [1.753805, 4.817489, 2.373139], [-0.004719, 6.373574, 3.25331], [1.755492, 0.069237, 3.762157], [-0.003807, 1.959516, 13.082471], [-0.004156, 6.643711, 11.725267], [1.53052, 0.58891, 11.711657], [1.779151, 6.133946, 10.454279], [-0.004067, -0.095326, 9.685915], [-0.003939, 5.370104, 8.886076], [1.740982, 6.953207, 8.173528], [-0.00413, 0.702665, 7.371511], [-0.003328, 6.219701, 6.48899], [1.749787, -0.070607, 5.944536], [1.757269, 5.44483, 4.871638]]}}, {"cell": "clean Σ5(310) tilt boundary", "dft_version": "0.2.0", "k_mesh": [5, 4, 2], "energy_eV": -492618.604804432, "stress_GPa": [[0.0488, 0.0481, -0.0132], [0.0481, 1.1617, 0.0395], [-0.0132, 0.0395, 0.5342]], "total_site_moment_bohr_magnetons": 187.54, "start_made_by": "relaxation in the learned potential PET-OMat", "start_angstrom": {"symbols": ["Co", "Co", "Co", "Co", "Co", "Co", "Co", "Co", "Co", "Co", "Co", "Co", "Co", "Co", "Co", "Co", "Co", "Co", "Co", "Co", "Co", "Co", "Co", "Co", "Co", "Co", "Co", "Co", "Co", "Co", "Co", "Co", "Co", "Co", "Co", "Co", "Co", "Co", "Co", "Co", "Co", "Co", "Co", "Co", "Co", "Co", "Co", "Co", "Co", "Co", "Co", "Co", "Co", "Co", "Co", "Co", "Co", "Co", "Co", "Co", "Co", "Co", "Co", "Co", "Co", "Co", "Co", "Co", "Co", "Co", "Co", "Co", "Co", "Co", "Co", "Co", "Co", "Co", "Co", "Co", "Co", "Co", "Co", "Co", "Co", "Co", "Co", "Co", "Co", "Co", "Co", "Co", "Co", "Co", "Co", "Co"], "cell": [[3.5138, 5.555806, 0.0], [-7.0276, 5.555806, 0.0], [0.0, 1.111161, 18.178242]], "positions": [[-2.636704, 10.810594, 14.196378], [-0.879789, 6.961, 14.578898], [-2.636742, 8.63243, 15.111154], [-4.393464, 4.709042, 15.663759], [-6.150515, 6.427801, 16.287619], [-0.879741, 8.071929, 16.793511], [-2.636578, 9.732866, 17.362056], [-4.393451, 5.840292, 17.896879], [-2.637217, 6.413641, 0.308053], [-0.88029, 8.076872, 0.842876], [-2.637127, 9.737809, 1.411421], [-0.880153, 5.826131, 1.917313], [-2.637203, 7.544891, 2.541173], [-0.880126, 9.177308, 3.093778], [-6.150879, 5.292933, 3.626034], [-0.880163, 6.999144, 4.008554], [-2.636998, 7.456499, 13.091003], [-0.879883, 9.191153, 13.092301], [-2.636728, 10.813626, 11.986656], [-0.880039, 6.962441, 11.600728], [-2.63668, 8.631593, 11.071899], [-4.393859, 4.705992, 10.527777], [-2.637061, 6.431985, 9.886999], [-0.880114, 8.075699, 9.394376], [-2.636754, 9.734039, 8.810556], [-4.393606, 5.821948, 8.317933], [-2.636809, 7.547941, 7.677155], [-0.880188, 9.178145, 7.133033], [-6.150629, 5.291491, 6.604204], [-0.88014, 6.996112, 6.218275], [-2.636985, 8.618585, 5.112631], [-4.39367, 4.797433, 5.113929], [0.877096, 5.254789, 14.196378], [-4.393589, 6.961, 14.578898], [0.877058, 3.076624, 15.111154], [-4.393464, 10.264847, 15.663759], [0.877085, 6.427801, 16.287619], [-4.393541, 8.071929, 16.793511], [0.877222, 4.177061, 17.362056], [2.634149, 5.840292, 17.896879], [-6.151017, 6.413641, 0.308053], [-4.39409, 8.076872, 0.842876], [0.876673, 4.182003, 1.411421], [-4.393953, 5.826131, 1.917313], [0.876597, 1.989085, 2.541173], [-4.393926, 9.177308, 3.093778], [0.876721, 5.292933, 3.626034], [-4.393963, 6.999144, 4.008554], [-6.150798, 7.456499, 13.091003], [-4.393683, 9.191153, 13.092301], [0.877072, 5.257821, 11.986656], [-4.393839, 6.962441, 11.600728], [0.87712, 3.075787, 11.071899], [-4.393859, 10.261798, 10.527777], [-6.150861, 6.431985, 9.886999], [-4.393914, 8.075699, 9.394376], [0.877046, 4.178233, 8.810556], [2.633994, 5.821948, 8.317933], [0.876991, 1.992135, 7.677155], [-4.393988, 9.178145, 7.133033], [0.876971, 5.291491, 6.604204], [-4.39394, 6.996112, 6.218275], [0.876815, 3.062779, 5.112631], [2.63393, 4.797433, 5.113929], [-2.636704, 5.254789, 14.196378], [2.634011, 6.961, 14.578898], [-2.636742, 3.076624, 15.111154], [-0.879664, 4.709042, 15.663759], [-2.636715, 6.427801, 16.287619], [-0.879741, 2.516124, 16.793511], [-2.636578, 4.177061, 17.362056], [-0.879651, 5.840292, 17.896879], [0.876583, 6.413641, 0.308053], [-0.88029, 2.521066, 0.842876], [-2.637127, 4.182003, 1.411421], [2.633647, 5.826131, 1.917313], [0.876597, 7.544891, 2.541173], [-0.880126, 3.621503, 3.093778], [-2.637079, 5.292933, 3.626034], [-0.880163, 1.443338, 4.008554], [0.876802, 7.456499, 13.091003], [-0.879883, 3.635347, 13.092301], [-2.636728, 5.257821, 11.986656], [2.633761, 6.962441, 11.600728], [-2.63668, 3.075787, 11.071899], [-0.880059, 4.705992, 10.527777], [0.876739, 6.431985, 9.886999], [-0.880114, 2.519893, 9.394376], [-2.636754, 4.178233, 8.810556], [-0.879806, 5.821948, 8.317933], [0.876991, 7.547941, 7.677155], [-0.880188, 3.62234, 7.133033], [-2.636829, 5.291491, 6.604204], [-0.88014, 1.440306, 6.218275], [-2.636985, 3.062779, 5.112631], [-0.87987, 4.797433, 5.113929]]}, "relaxed_by_dft_angstrom": {"symbols": ["Co", "Co", "Co", "Co", "Co", "Co", "Co", "Co", "Co", "Co", "Co", "Co", "Co", "Co", "Co", "Co", "Co", "Co", "Co", "Co", "Co", "Co", "Co", "Co", "Co", "Co", "Co", "Co", "Co", "Co", "Co", "Co", "Co", "Co", "Co", "Co", "Co", "Co", "Co", "Co", "Co", "Co", "Co", "Co", "Co", "Co", "Co", "Co", "Co", "Co", "Co", "Co", "Co", "Co", "Co", "Co", "Co", "Co", "Co", "Co", "Co", "Co", "Co", "Co", "Co", "Co", "Co", "Co", "Co", "Co", "Co", "Co", "Co", "Co", "Co", "Co", "Co", "Co", "Co", "Co", "Co", "Co", "Co", "Co", "Co", "Co", "Co", "Co", "Co", "Co", "Co", "Co", "Co", "Co", "Co", "Co"], "cell": [[3.5138, 5.555806, 0.0], [-7.0276, 5.555806, 0.0], [0.0, 1.111161, 18.178242]], "positions": [[-2.636446, 10.809522, 14.195969], [-0.879503, 6.940236, 14.581838], [-2.636291, 8.62345, 15.123669], [-4.393398, 4.700156, 15.673595], [-6.150312, 6.422511, 16.290955], [-0.879608, 8.066246, 16.784538], [-2.636683, 9.733011, 17.356532], [-4.393758, 5.841734, 17.901857], [-2.63691, 6.412199, 0.303075], [-0.880185, 8.076727, 0.8484], [-2.63726, 9.743492, 1.420394], [-0.880355, 5.831422, 1.913977], [-2.63727, 7.553777, 2.531337], [-0.880577, 9.186288, 3.081263], [-6.151165, 5.313697, 3.623094], [-0.880422, 7.000217, 4.008963], [-2.636435, 7.434305, 13.09108], [-0.879287, 9.23445, 13.08801], [-2.636367, 10.818494, 11.985196], [-0.879501, 6.948737, 11.59576], [-2.636293, 8.628003, 11.05985], [-4.393476, 4.69969, 10.51775], [-2.636699, 6.430099, 9.886192], [-0.87992, 8.073597, 9.393431], [-2.636948, 9.736141, 8.811501], [-4.393969, 5.823833, 8.31874], [-2.637192, 7.554242, 7.687182], [-0.880575, 9.181736, 7.145081], [-6.151167, 5.305195, 6.609172], [-0.8805, 6.991244, 6.219736], [-2.637581, 8.575288, 5.116922], [-4.394232, 4.819628, 5.113852], [0.877354, 5.253716, 14.195969], [-4.393303, 6.940236, 14.581838], [0.877509, 3.067644, 15.123669], [-4.393398, 10.255962, 15.673595], [0.877288, 6.422511, 16.290955], [-4.393408, 8.066246, 16.784538], [0.877117, 4.177205, 17.356532], [2.633842, 5.841734, 17.901857], [-6.15071, 6.412199, 0.303075], [-4.393985, 8.076727, 0.8484], [0.87654, 4.187686, 1.420394], [-4.394155, 5.831422, 1.913977], [0.87653, 1.997971, 2.531337], [-4.394377, 9.186288, 3.081263], [0.876435, 5.313697, 3.623094], [-4.394222, 7.000217, 4.008963], [-6.150235, 7.434305, 13.09108], [-4.393087, 9.23445, 13.08801], [0.877433, 5.262688, 11.985196], [-4.393301, 6.948737, 11.59576], [0.877507, 3.072197, 11.05985], [-4.393476, 10.255496, 10.51775], [-6.150499, 6.430099, 9.886192], [-4.39372, 8.073597, 9.393431], [0.876852, 4.180335, 8.811501], [2.633631, 5.823833, 8.31874], [0.876608, 1.998436, 7.687182], [-4.394375, 9.181736, 7.145081], [0.876433, 5.305195, 6.609172], [-4.3943, 6.991244, 6.219736], [0.876219, 3.019482, 5.116922], [2.633368, 4.819628, 5.113852], [-2.636446, 5.253716, 14.195969], [2.634297, 6.940236, 14.581838], [-2.636291, 3.067644, 15.123669], [-0.879598, 4.700156, 15.673595], [-2.636512, 6.422511, 16.290955], [-0.879608, 2.51044, 16.784538], [-2.636683, 4.177205, 17.356532], [-0.879958, 5.841734, 17.901857], [0.87689, 6.412199, 0.303075], [-0.880185, 2.520921, 0.8484], [-2.63726, 4.187686, 1.420394], [2.633445, 5.831422, 1.913977], [0.87653, 7.553777, 2.531337], [-0.880577, 3.630482, 3.081263], [-2.637365, 5.313697, 3.623094], [-0.880422, 1.444411, 4.008963], [0.877365, 7.434305, 13.09108], [-0.879287, 3.678644, 13.08801], [-2.636367, 5.262688, 11.985196], [2.634299, 6.948737, 11.59576], [-2.636293, 3.072197, 11.05985], [-0.879676, 4.69969, 10.51775], [0.877101, 6.430099, 9.886192], [-0.87992, 2.517791, 9.393431], [-2.636948, 4.180335, 8.811501], [-0.880169, 5.823833, 8.31874], [0.876608, 7.554242, 7.687182], [-0.880575, 3.62593, 7.145081], [-2.637367, 5.305195, 6.609172], [-0.8805, 1.435438, 6.219736], [-2.637581, 3.019482, 5.116922], [-0.880432, 4.819628, 5.113852]]}}, {"cell": "Σ5(310) tilt boundary with one S", "site": "in place of one Co, 0.1 Å from site 3, with like sites only 2.21 Å apart, 10 neighbours at 2.20–2.85 Å and the next at 3.27", "energy_from_the_grain_eV": -1.638, "dft_version": "0.2.0", "k_mesh": [5, 4, 2], "energy_eV": -488393.1862196291, "stress_GPa": [[-0.3033, 0.0361, -0.0247], [0.0361, 0.7749, -0.4839], [-0.0247, -0.4839, 0.4682]], "total_site_moment_bohr_magnetons": 185.33, "start_made_by": "relaxation in the learned potential PET-OMat", "start_angstrom": {"symbols": ["Co", "Co", "Co", "Co", "Co", "Co", "Co", "Co", "Co", "Co", "Co", "Co", "Co", "Co", "Co", "Co", "Co", "Co", "Co", "Co", "Co", "Co", "Co", "Co", "Co", "Co", "Co", "Co", "Co", "Co", "Co", "Co", "Co", "Co", "Co", "Co", "Co", "Co", "Co", "Co", "Co", "Co", "Co", "Co", "Co", "Co", "Co", "Co", "Co", "Co", "Co", "Co", "Co", "Co", "Co", "Co", "Co", "Co", "Co", "Co", "Co", "Co", "Co", "Co", "S", "Co", "Co", "Co", "Co", "Co", "Co", "Co", "Co", "Co", "Co", "Co", "Co", "Co", "Co", "Co", "Co", "Co", "Co", "Co", "Co", "Co", "Co", "Co", "Co", "Co", "Co", "Co", "Co", "Co", "Co", "Co"], "cell": [[3.5138, 5.555806, 0.0], [-7.0276, 5.555806, 0.0], [0.0, 1.111161, 18.178242]], "positions": [[-2.662109, 10.825823, 14.189198], [-0.855992, 6.972121, 14.559605], [-2.6329, 8.654296, 15.12189], [-4.399842, 4.724875, 15.667045], [-6.152824, 6.434836, 16.299595], [-0.87509, 8.084361, 16.77336], [-2.619932, 9.749256, 17.344498], [-4.390922, 5.854786, 17.900734], [-2.633605, 6.417952, 0.286491], [-0.882586, 8.084701, 0.850788], [-2.6355, 9.75357, 1.417555], [-0.881409, 5.840736, 1.915936], [-2.637882, 7.562924, 2.534664], [-0.879038, 9.194409, 3.081669], [-6.150058, 5.320356, 3.622611], [-0.878653, 7.007322, 4.013895], [-2.659743, 7.434357, 13.092227], [-0.935988, 9.176783, 13.043071], [-2.622337, 10.819714, 11.979891], [-0.877754, 6.949538, 11.593931], [-2.632595, 8.626532, 11.07297], [-4.350589, 4.699281, 10.556499], [-2.634356, 6.395228, 9.948872], [-0.888273, 8.071103, 9.402833], [-2.625675, 9.739911, 8.826712], [-4.38157, 5.819404, 8.33339], [-2.63387, 7.544693, 7.713035], [-0.884913, 9.178224, 7.149553], [-6.14717, 5.308639, 6.621008], [-0.885376, 6.985339, 6.228228], [-2.636757, 8.578811, 5.123026], [-4.395844, 4.822482, 5.118232], [0.908852, 5.261904, 14.191327], [-4.425845, 6.981933, 14.586293], [0.891988, 3.071256, 15.112356], [-4.391363, 10.270918, 15.689514], [0.878409, 6.450043, 16.279981], [-4.392891, 8.083487, 16.788918], [0.862583, 4.193388, 17.339715], [2.630814, 5.8529, 17.903071], [-6.151881, 6.427372, 0.304202], [-4.390586, 8.088211, 0.848623], [0.877481, 4.194991, 1.418608], [-4.390444, 5.84369, 1.913924], [0.879534, 2.006805, 2.533645], [-4.392654, 9.194177, 3.082679], [0.877056, 5.32007, 3.625101], [-4.393793, 7.006381, 4.016525], [-6.143181, 7.426189, 13.074405], [-4.391964, 9.244217, 13.075383], [0.867655, 5.257503, 11.981714], [-4.40108, 6.960772, 11.570259], [0.8722, 3.073726, 11.048275], [-4.391459, 10.250441, 10.521725], [-6.145437, 6.427212, 9.881206], [-4.382369, 8.073869, 9.391464], [0.871236, 4.181015, 8.824141], [2.632466, 5.821851, 8.326205], [0.880243, 2.00171, 7.690909], [-4.386057, 9.184002, 7.153221], [0.873841, 5.300725, 6.619631], [-4.385705, 6.991072, 6.231127], [0.877711, 3.021996, 5.12293], [2.635144, 4.823928, 5.119542], [-2.631214, 5.225364, 14.341547], [2.642556, 6.960653, 14.589352], [-2.647799, 3.067114, 15.110459], [-0.867874, 4.718172, 15.667916], [-2.632625, 6.448041, 16.295611], [-0.881199, 2.529561, 16.776751], [-2.636303, 4.183422, 17.381218], [-0.87722, 5.855279, 17.897669], [0.878601, 6.420088, 0.304115], [-0.877827, 2.531412, 0.850898], [-2.63579, 4.19904, 1.423454], [2.634346, 5.840659, 1.917116], [0.877571, 7.561344, 2.532279], [-0.879347, 3.637515, 3.082066], [-2.637744, 5.322156, 3.628142], [-0.878306, 1.451077, 4.013742], [0.893851, 7.425675, 13.075427], [-0.817775, 3.623134, 13.049155], [-2.638653, 5.251517, 12.162935], [2.640107, 6.933997, 11.58239], [-2.63396, 3.07493, 11.06189], [-0.922974, 4.699721, 10.555223], [0.870989, 6.429664, 9.892944], [-0.882034, 2.516631, 9.394161], [-2.640488, 4.170532, 8.814283], [-0.890144, 5.81731, 8.335244], [0.871578, 7.548427, 7.691664], [-0.881928, 3.624107, 7.148177], [-2.638557, 5.300623, 6.614795], [-0.880928, 1.433685, 6.226931], [-2.637442, 3.020238, 5.121797], [-0.879839, 4.821606, 5.116509]]}, "relaxed_by_dft_angstrom": {"symbols": ["Co", "Co", "Co", "Co", "Co", "Co", "Co", "Co", "Co", "Co", "Co", "Co", "Co", "Co", "Co", "Co", "Co", "Co", "Co", "Co", "Co", "Co", "Co", "Co", "Co", "Co", "Co", "Co", "Co", "Co", "Co", "Co", "Co", "Co", "Co", "Co", "Co", "Co", "Co", "Co", "Co", "Co", "Co", "Co", "Co", "Co", "Co", "Co", "Co", "Co", "Co", "Co", "Co", "Co", "Co", "Co", "Co", "Co", "Co", "Co", "Co", "Co", "Co", "Co", "S", "Co", "Co", "Co", "Co", "Co", "Co", "Co", "Co", "Co", "Co", "Co", "Co", "Co", "Co", "Co", "Co", "Co", "Co", "Co", "Co", "Co", "Co", "Co", "Co", "Co", "Co", "Co", "Co", "Co", "Co", "Co"], "cell": [[3.5138, 5.555806, 0.0], [-7.0276, 5.555806, 0.0], [0.0, 1.111161, 18.178242]], "positions": [[-2.660988, 10.831889, 14.19814], [-0.84574, 7.020351, 14.588834], [-2.632413, 8.675517, 15.118883], [-4.389676, 4.750243, 15.661489], [-6.161606, 6.452021, 16.302123], [-0.864513, 8.114353, 16.783624], [-2.62382, 9.760412, 17.345675], [-4.390988, 5.867895, 17.896421], [-2.633943, 6.435861, 0.296046], [-0.881071, 8.10128, 0.854883], [-2.637188, 9.764016, 1.422511], [-0.878557, 5.853542, 1.919158], [-2.638685, 7.571686, 2.537113], [-0.880201, 9.201576, 3.083947], [-6.149919, 5.326541, 3.626219], [-0.878239, 7.01397, 4.016476], [-2.675675, 7.371669, 13.118387], [-1.007614, 9.137833, 13.015854], [-2.639513, 10.798245, 11.976083], [-0.881712, 6.92148, 11.605727], [-2.647232, 8.589301, 11.083383], [-4.384831, 4.669081, 10.543459], [-2.636041, 6.373251, 9.943264], [-0.896993, 8.044883, 9.40234], [-2.630079, 9.717333, 8.821657], [-4.385509, 5.801998, 8.329256], [-2.636853, 7.525519, 7.71408], [-0.88727, 9.165713, 7.149905], [-6.146259, 5.29426, 6.619648], [-0.889285, 6.977004, 6.22954], [-2.637176, 8.572721, 5.123814], [-4.395938, 4.820484, 5.119225], [0.9083, 5.290503, 14.19517], [-4.432066, 7.015851, 14.634486], [0.879479, 3.097855, 15.10709], [-4.394747, 10.283381, 15.688645], [0.886095, 6.469089, 16.284649], [-4.401799, 8.105677, 16.801367], [0.863347, 4.21243, 17.343626], [2.631989, 5.869167, 17.906054], [-6.153657, 6.441513, 0.307387], [-4.392928, 8.104216, 0.852067], [0.877707, 4.207895, 1.424218], [-4.39309, 5.853922, 1.9149], [0.879074, 2.017391, 2.536521], [-4.394026, 9.200622, 3.086628], [0.877629, 5.328713, 3.63107], [-4.395963, 7.010658, 4.018158], [-6.127766, 7.399806, 13.077192], [-4.390473, 9.229434, 13.080941], [0.888037, 5.259063, 11.981866], [-4.400549, 6.92384, 11.571322], [0.887801, 3.056396, 11.048188], [-4.390328, 10.242117, 10.503986], [-6.146117, 6.40844, 9.877216], [-4.383817, 8.054612, 9.392203], [0.875198, 4.162785, 8.812107], [2.634833, 5.807029, 8.317783], [0.882684, 1.985976, 7.686325], [-4.385585, 9.171468, 7.145424], [0.874602, 5.289895, 6.616758], [-4.384228, 6.980632, 6.230903], [0.880788, 3.02057, 5.126606], [2.637073, 4.827469, 5.119112], [-2.633043, 5.281028, 14.306062], [2.641646, 6.977584, 14.586241], [-2.634271, 3.089398, 15.118554], [-0.87321, 4.76004, 15.66078], [-2.629326, 6.478067, 16.307145], [-0.881316, 2.558362, 16.777322], [-2.631461, 4.202462, 17.388537], [-0.876513, 5.873664, 17.897467], [0.880899, 6.435738, 0.308243], [-0.875839, 2.547017, 0.853988], [-2.634884, 4.212796, 1.426018], [2.633855, 5.851174, 1.920176], [0.878502, 7.574205, 2.536669], [-0.878525, 3.645903, 3.084622], [-2.637591, 5.330069, 3.630492], [-0.87831, 1.45948, 4.014944], [0.897135, 7.456692, 13.073226], [-0.749068, 3.600809, 13.032066], [-2.643446, 5.171285, 12.106126], [2.645409, 6.928806, 11.582614], [-2.637485, 3.041144, 11.047986], [-0.891032, 4.677476, 10.547279], [0.8733, 6.410079, 9.884318], [-0.873417, 2.49864, 9.38733], [-2.641376, 4.152612, 8.810864], [-0.888832, 5.798724, 8.329692], [0.870716, 7.534269, 7.689131], [-0.88159, 3.613405, 7.145573], [-2.63903, 5.283877, 6.616944], [-0.880999, 1.42898, 6.22573], [-2.640926, 3.01805, 5.12607], [-0.88096, 4.820634, 5.116153]]}}, {"cell": "Σ5(310) tilt boundary with one S", "site": "interstitial, 11 neighbours at 2.16–2.84 Å and the next at 3.60", "energy_from_the_grain_eV": -1.592, "dft_version": "0.2.0", "k_mesh": [5, 4, 2], "energy_eV": -493524.62409256416, "stress_GPa": [[-1.6715, 0.0443, -0.0047], [0.0443, -0.505, -0.0548], [-0.0047, -0.0548, -1.7407]], "total_site_moment_bohr_magnetons": 186.22, "start_made_by": "relaxation in the learned potential PET-OMat", "start_angstrom": {"symbols": ["Co", "Co", "Co", "Co", "Co", "Co", "Co", "Co", "Co", "Co", "Co", "Co", "Co", "Co", "Co", "Co", "Co", "Co", "Co", "Co", "Co", "Co", "Co", "Co", "Co", "Co", "Co", "Co", "Co", "Co", "Co", "Co", "Co", "Co", "Co", "Co", "Co", "Co", "Co", "Co", "Co", "Co", "Co", "Co", "Co", "Co", "Co", "Co", "Co", "Co", "Co", "Co", "Co", "Co", "Co", "Co", "Co", "Co", "Co", "Co", "Co", "Co", "Co", "Co", "Co", "Co", "Co", "Co", "Co", "Co", "Co", "Co", "Co", "Co", "Co", "Co", "Co", "Co", "Co", "Co", "Co", "Co", "Co", "Co", "Co", "Co", "Co", "Co", "Co", "Co", "Co", "Co", "Co", "Co", "Co", "Co", "S"], "cell": [[3.5138, 5.555806, 0.0], [-7.0276, 5.555806, 0.0], [0.0, 1.111161, 18.178242]], "positions": [[-2.549977, 10.781438, 14.251856], [-0.871132, 6.930968, 14.599995], [-2.618154, 8.603769, 15.156647], [-4.367384, 4.70293, 15.74127], [-6.123956, 6.418078, 16.34763], [-0.883814, 8.05989, 16.819621], [-2.625115, 9.732115, 17.391026], [-4.382356, 5.844591, 17.943973], [-2.634574, 6.412657, 0.330792], [-0.882626, 8.077982, 0.879299], [-2.633997, 9.7526, 1.440003], [-0.883889, 5.833921, 1.940196], [-2.63762, 7.565552, 2.545703], [-0.882092, 9.198651, 3.094303], [-6.151342, 5.32998, 3.631106], [-0.881191, 7.017035, 4.009587], [-2.622429, 7.419514, 13.095175], [-0.858148, 9.200526, 13.093525], [-2.543534, 10.792441, 11.939639], [-0.87158, 6.941312, 11.585542], [-2.615496, 8.61116, 11.035527], [-4.364482, 4.704554, 10.458012], [-2.63336, 6.423347, 9.870831], [-0.883242, 8.069384, 9.367239], [-2.624597, 9.740865, 8.78704], [-4.380949, 5.829886, 8.284005], [-2.634785, 7.55918, 7.672809], [-0.884679, 9.186263, 7.122095], [-6.148942, 5.321071, 6.596631], [-0.886891, 6.999199, 6.207959], [-2.63595, 8.587475, 5.112449], [-4.399726, 4.835048, 5.10987], [0.803583, 5.226359, 14.255848], [-4.395274, 6.944588, 14.594787], [0.884733, 3.053192, 15.175503], [-4.382933, 10.253127, 15.763777], [0.853718, 6.412876, 16.348761], [-4.380375, 8.064706, 16.815077], [0.87609, 4.179068, 17.396828], [2.637897, 5.847513, 17.930442], [-6.139984, 6.419462, 0.339917], [-4.388159, 8.084074, 0.868043], [0.880292, 4.194992, 1.442393], [-4.389236, 5.841153, 1.938427], [0.881434, 2.012808, 2.54952], [-4.39001, 9.199334, 3.090188], [0.882624, 5.328425, 3.631617], [-4.391905, 7.016767, 4.0114], [-6.188054, 7.456999, 13.094762], [-4.409236, 9.108239, 13.09052], [0.799947, 5.236401, 11.934529], [-4.394817, 6.957991, 11.589127], [0.883502, 3.060263, 11.016297], [-4.381684, 10.250563, 10.443421], [-6.123911, 6.42947, 9.840146], [-4.380122, 8.075514, 9.372898], [0.877525, 4.186741, 8.780278], [2.63869, 5.833747, 8.302505], [0.888026, 2.011884, 7.657802], [-4.384822, 9.193898, 7.13493], [0.880457, 5.31548, 6.594378], [-4.384395, 7.007595, 6.207753], [0.879394, 3.031804, 5.112436], [2.636787, 4.830594, 5.11206], [-2.642175, 5.247271, 14.209312], [2.629727, 7.013928, 14.779051], [-2.65748, 3.062932, 15.164097], [-0.910428, 4.681903, 15.72889], [-2.63344, 6.414126, 16.31731], [-0.883445, 2.530597, 16.882115], [-2.642795, 4.172389, 17.411423], [-0.891352, 5.837117, 17.941783], [0.869065, 6.413236, 0.345615], [-0.879116, 2.530494, 0.893451], [-2.63865, 4.19367, 1.452721], [2.637193, 5.841069, 1.932096], [0.876545, 7.566083, 2.552882], [-0.877793, 3.640682, 3.098926], [-2.639411, 5.328632, 3.640194], [-0.876597, 1.456752, 4.011923], [0.901699, 7.469215, 13.094916], [-0.87872, 3.719232, 13.094041], [-2.642316, 5.256856, 11.984489], [2.62973, 7.024111, 11.40793], [-2.657009, 3.068932, 11.027655], [-0.913231, 4.683798, 10.471311], [0.85405, 6.423209, 9.838294], [-0.883597, 2.543595, 9.303152], [-2.64294, 4.178534, 8.763413], [-0.892471, 5.81909, 8.286881], [0.870052, 7.560307, 7.650716], [-0.878396, 3.635128, 7.103958], [-2.638843, 5.313481, 6.580469], [-0.875552, 1.443078, 6.211879], [-2.636103, 3.031301, 5.111897], [-0.874036, 4.840403, 5.103182], [2.636145, 5.707734, 13.093502]]}, "relaxed_by_dft_angstrom": {"symbols": ["Co", "Co", "Co", "Co", "Co", "Co", "Co", "Co", "Co", "Co", "Co", "Co", "Co", "Co", "Co", "Co", "Co", "Co", "Co", "Co", "Co", "Co", "Co", "Co", "Co", "Co", "Co", "Co", "Co", "Co", "Co", "Co", "Co", "Co", "Co", "Co", "Co", "Co", "Co", "Co", "Co", "Co", "Co", "Co", "Co", "Co", "Co", "Co", "Co", "Co", "Co", "Co", "Co", "Co", "Co", "Co", "Co", "Co", "Co", "Co", "Co", "Co", "Co", "Co", "Co", "Co", "Co", "Co", "Co", "Co", "Co", "Co", "Co", "Co", "Co", "Co", "Co", "Co", "Co", "Co", "Co", "Co", "Co", "Co", "Co", "Co", "Co", "Co", "Co", "Co", "Co", "Co", "Co", "Co", "Co", "Co", "S"], "cell": [[3.5138, 5.555806, 0.0], [-7.0276, 5.555806, 0.0], [0.0, 1.111161, 18.178242]], "positions": [[-2.546321, 10.775914, 14.26044], [-0.880979, 6.939155, 14.618655], [-2.622823, 8.610395, 15.158166], [-4.363729, 4.707564, 15.736021], [-6.126473, 6.423886, 16.329859], [-0.880608, 8.063064, 16.832267], [-2.621553, 9.735397, 17.391438], [-4.384935, 5.844782, 17.943584], [-2.632668, 6.415507, 0.332957], [-0.88272, 8.079974, 0.8829], [-2.635486, 9.751331, 1.439152], [-0.881797, 5.834734, 1.939696], [-2.638298, 7.566594, 2.55122], [-0.880697, 9.199296, 3.097955], [-6.15065, 5.327494, 3.627938], [-0.881055, 7.018165, 4.009402], [-2.598441, 7.436315, 13.095272], [-0.837741, 9.213812, 13.093749], [-2.540521, 10.78282, 11.927996], [-0.880894, 6.945325, 11.571077], [-2.62323, 8.612401, 11.033169], [-4.35994, 4.704251, 10.46097], [-2.634501, 6.420419, 9.863212], [-0.880334, 8.06723, 9.354707], [-2.621755, 9.741368, 8.787536], [-4.384279, 5.827625, 8.282873], [-2.633629, 7.560341, 7.671915], [-0.887776, 9.18749, 7.118199], [-6.150152, 5.321178, 6.598613], [-0.889138, 7.003404, 6.209001], [-2.636745, 8.590879, 5.107188], [-4.39933, 4.840277, 5.110162], [0.803543, 5.217759, 14.264287], [-4.378777, 6.963306, 14.596577], [0.889813, 3.058176, 15.155378], [-4.383442, 10.240787, 15.748969], [0.858258, 6.418608, 16.334876], [-4.379661, 8.064922, 16.831175], [0.873983, 4.178759, 17.393418], [2.638033, 5.847937, 17.929147], [-6.14236, 6.418093, 0.337719], [-4.388336, 8.086837, 0.86719], [0.87976, 4.19367, 1.439381], [-4.390819, 5.841458, 1.936016], [0.880955, 2.013135, 2.54941], [-4.391712, 9.199264, 3.092612], [0.882664, 5.326319, 3.631935], [-4.395146, 7.016651, 4.011379], [-6.186454, 7.455626, 13.095283], [-4.405586, 9.026918, 13.089134], [0.798017, 5.222809, 11.924734], [-4.377477, 6.969377, 11.592327], [0.89085, 3.06027, 11.037926], [-4.383166, 10.234095, 10.453608], [-6.126896, 6.433265, 9.855325], [-4.379579, 8.070769, 9.355095], [0.875147, 4.182338, 8.784269], [2.638613, 5.831385, 8.302753], [0.885726, 2.010198, 7.657438], [-4.385136, 9.19761, 7.135511], [0.880388, 5.309672, 6.600595], [-4.382338, 7.012079, 6.208838], [0.879491, 3.031964, 5.113155], [2.637402, 4.832299, 5.111689], [-2.640522, 5.25886, 14.213751], [2.624525, 7.036584, 14.771045], [-2.659424, 3.071871, 15.155828], [-0.908979, 4.680722, 15.727142], [-2.634103, 6.415997, 16.326258], [-0.886543, 2.530014, 16.879425], [-2.642319, 4.173716, 17.411648], [-0.887072, 5.837408, 17.939895], [0.869783, 6.413606, 0.343206], [-0.877717, 2.529502, 0.893564], [-2.636976, 4.19346, 1.451522], [2.636357, 5.839326, 1.930639], [0.878533, 7.565395, 2.557], [-0.877896, 3.641812, 3.103415], [-2.639145, 5.327766, 3.63797], [-0.874213, 1.45584, 4.012682], [0.871706, 7.462875, 13.095745], [-0.917313, 3.725567, 13.097733], [-2.6395, 5.26443, 11.979511], [2.623458, 7.045444, 11.41746], [-2.660822, 3.074135, 11.037341], [-0.913214, 4.675375, 10.471115], [0.858755, 6.426541, 9.850247], [-0.887935, 2.53637, 9.302085], [-2.644143, 4.175511, 8.762949], [-0.888538, 5.815561, 8.287663], [0.868899, 7.558269, 7.651932], [-0.876891, 3.63437, 7.102413], [-2.637093, 5.308767, 6.586611], [-0.879362, 1.445895, 6.212609], [-2.637132, 3.033061, 5.109977], [-0.874465, 4.84609, 5.103644], [2.642828, 5.683011, 13.088731]]}}, {"cell": "Σ5(310) tilt boundary with one S", "site": "in place of one Co, 0.1 Å from site 1, 10 neighbours at 2.33–2.69 Å and the next at 3.35", "energy_from_the_grain_eV": -1.461, "dft_version": "0.2.0", "k_mesh": [5, 4, 2], "energy_eV": -488393.00907871465, "stress_GPa": [[-0.0618, 0.0628, -0.0125], [0.0628, 0.9879, -0.0318], [-0.0125, -0.0318, 0.6684]], "total_site_moment_bohr_magnetons": 185.24, "start_made_by": "relaxation in the learned potential PET-OMat", "start_angstrom": {"symbols": ["Co", "Co", "Co", "Co", "Co", "Co", "Co", "Co", "Co", "Co", "Co", "Co", "Co", "Co", "Co", "Co", "Co", "Co", "Co", "Co", "Co", "Co", "Co", "Co", "Co", "Co", "Co", "Co", "Co", "Co", "Co", "Co", "Co", "Co", "Co", "Co", "Co", "Co", "Co", "Co", "Co", "Co", "Co", "Co", "Co", "Co", "Co", "Co", "Co", "Co", "Co", "Co", "Co", "Co", "Co", "Co", "Co", "Co", "Co", "Co", "Co", "Co", "Co", "Co", "Co", "Co", "Co", "Co", "Co", "Co", "Co", "Co", "Co", "Co", "Co", "Co", "Co", "Co", "Co", "Co", "S", "Co", "Co", "Co", "Co", "Co", "Co", "Co", "Co", "Co", "Co", "Co", "Co", "Co", "Co", "Co"], "cell": [[3.5138, 5.555806, 0.0], [-7.0276, 5.555806, 0.0], [0.0, 1.111161, 18.178242]], "positions": [[-2.638728, 10.817267, 14.199661], [-0.850492, 6.936158, 14.531929], [-2.624028, 8.630145, 15.126048], [-4.392981, 4.712848, 15.673353], [-6.172419, 6.431455, 16.275979], [-0.866388, 8.067048, 16.764531], [-2.63271, 9.738025, 17.357666], [-4.388621, 5.847063, 17.895145], [-2.632073, 6.415265, 0.298401], [-0.874822, 8.078443, 0.841395], [-2.633134, 9.74435, 1.419655], [-0.879665, 5.832966, 1.916173], [-2.635619, 7.553748, 2.53023], [-0.879343, 9.186399, 3.082453], [-6.148325, 5.312863, 3.625687], [-0.881362, 6.99961, 4.014528], [-2.652682, 7.451171, 13.095687], [-0.934924, 9.325308, 13.093217], [-2.637593, 10.826033, 11.991388], [-0.851596, 6.944607, 11.654045], [-2.624037, 8.63472, 11.067072], [-4.392106, 4.711444, 10.529535], [-2.610928, 6.447761, 9.913145], [-0.865487, 8.075331, 9.42429], [-2.631927, 9.742123, 8.821748], [-4.388313, 5.831887, 8.338195], [-2.632408, 7.558054, 7.703321], [-0.874239, 9.184528, 7.164088], [-6.145901, 5.30639, 6.619553], [-0.880904, 6.993433, 6.22743], [-2.635264, 8.576046, 5.12552], [-4.390677, 4.817708, 5.121488], [0.885428, 5.226759, 14.20371], [-4.395722, 6.95334, 14.596455], [0.869918, 3.081689, 15.118317], [-4.386919, 10.254442, 15.679057], [0.875849, 6.408735, 16.308699], [-4.392967, 8.065213, 16.784873], [0.873022, 4.173715, 17.358143], [2.633722, 5.841549, 17.906218], [-6.153354, 6.410759, 0.29951], [-4.393407, 8.077453, 0.848703], [0.87556, 4.187037, 1.420959], [-4.392227, 5.833119, 1.911705], [0.876971, 1.996447, 2.530365], [-4.393348, 9.186018, 3.083844], [0.875234, 5.31264, 3.628564], [-4.392461, 6.999063, 4.015031], [-6.134232, 7.44126, 13.095332], [-4.381334, 9.24063, 13.092073], [0.886127, 5.23585, 11.987838], [-4.395628, 6.961985, 11.589922], [0.870507, 3.087205, 11.074216], [-4.386472, 10.255219, 10.521982], [-6.171906, 6.439896, 9.91073], [-4.393124, 8.074806, 9.402677], [0.874013, 4.178708, 8.820035], [2.634366, 5.824265, 8.323518], [0.875825, 1.997618, 7.699966], [-4.392467, 9.183392, 7.153878], [0.875041, 5.30526, 6.616505], [-4.389483, 6.990983, 6.231031], [0.876718, 3.020462, 5.125255], [2.635857, 4.820215, 5.119902], [-2.640521, 5.278525, 14.198537], [2.611158, 6.936169, 14.543919], [-2.638564, 3.071499, 15.093939], [-0.884584, 4.70696, 15.668109], [-2.610713, 6.439448, 16.274227], [-0.890987, 2.508914, 16.765069], [-2.635886, 4.174011, 17.326837], [-0.883124, 5.842789, 17.90563], [0.87696, 6.415134, 0.305], [-0.88472, 2.519181, 0.843599], [-2.637683, 4.187403, 1.417488], [2.633183, 5.830726, 1.91783], [0.876241, 7.55356, 2.534487], [-0.879989, 3.630832, 3.082914], [-2.637699, 5.312049, 3.621511], [-0.878591, 1.444596, 4.013188], [0.887374, 7.450506, 13.092619], [-0.8451, 3.750616, 13.093253], [-2.639804, 5.287621, 11.993015], [2.612774, 6.943695, 11.641998], [-2.637254, 3.07567, 11.102682], [-0.884383, 4.70755, 10.53262], [0.876999, 6.417996, 9.87978], [-0.890535, 2.517647, 9.422881], [-2.635203, 4.177753, 8.851939], [-0.88282, 5.826292, 8.325027], [0.877449, 7.557179, 7.695154], [-0.883635, 3.625598, 7.161361], [-2.63893, 5.304598, 6.626672], [-0.878727, 1.435755, 6.226148], [-2.636525, 3.017907, 5.1242], [-0.884591, 4.818713, 5.122309]]}, "relaxed_by_dft_angstrom": {"symbols": ["Co", "Co", "Co", "Co", "Co", "Co", "Co", "Co", "Co", "Co", "Co", "Co", "Co", "Co", "Co", "Co", "Co", "Co", "Co", "Co", "Co", "Co", "Co", "Co", "Co", "Co", "Co", "Co", "Co", "Co", "Co", "Co", "Co", "Co", "Co", "Co", "Co", "Co", "Co", "Co", "Co", "Co", "Co", "Co", "Co", "Co", "Co", "Co", "Co", "Co", "Co", "Co", "Co", "Co", "Co", "Co", "Co", "Co", "Co", "Co", "Co", "Co", "Co", "Co", "Co", "Co", "Co", "Co", "Co", "Co", "Co", "Co", "Co", "Co", "Co", "Co", "Co", "Co", "Co", "Co", "S", "Co", "Co", "Co", "Co", "Co", "Co", "Co", "Co", "Co", "Co", "Co", "Co", "Co", "Co", "Co"], "cell": [[3.5138, 5.555806, 0.0], [-7.0276, 5.555806, 0.0], [0.0, 1.111161, 18.178242]], "positions": [[-2.627429, 10.830216, 14.202611], [-0.880337, 6.944922, 14.569942], [-2.634425, 8.636097, 15.122049], [-4.388948, 4.704341, 15.682728], [-6.161092, 6.434581, 16.289008], [-0.869399, 8.066025, 16.769539], [-2.632398, 9.737414, 17.361329], [-4.389572, 5.846577, 17.898155], [-2.632595, 6.41634, 0.304536], [-0.875925, 8.078267, 0.847257], [-2.632496, 9.747143, 1.421952], [-0.879632, 5.833474, 1.916387], [-2.63516, 7.555866, 2.533669], [-0.879587, 9.1872, 3.084397], [-6.147555, 5.313281, 3.628408], [-0.883049, 6.999257, 4.015629], [-2.677883, 7.4338, 13.095975], [-0.963909, 9.290888, 13.097589], [-2.632104, 10.837807, 11.987387], [-0.881789, 6.952276, 11.619356], [-2.637257, 8.638865, 11.071066], [-4.390289, 4.701011, 10.523802], [-2.622279, 6.442785, 9.901029], [-0.871971, 8.073577, 9.419036], [-2.633005, 9.741658, 8.817126], [-4.389775, 5.829231, 8.332972], [-2.632205, 7.55887, 7.695609], [-0.876571, 9.184556, 7.156702], [-6.145636, 5.309565, 6.616384], [-0.880411, 6.995943, 6.226725], [-2.63522, 8.579701, 5.119602], [-4.388248, 4.823955, 5.121367], [0.882282, 5.240267, 14.211866], [-4.392701, 6.951962, 14.615283], [0.879392, 3.087416, 15.119648], [-4.385283, 10.270789, 15.675665], [0.87662, 6.410974, 16.311351], [-4.391158, 8.075665, 16.793463], [0.87551, 4.17729, 17.36186], [2.636114, 5.8448, 17.909836], [-6.151772, 6.415513, 0.305719], [-4.392374, 8.080359, 0.853439], [0.875694, 4.18809, 1.423922], [-4.39191, 5.83464, 1.915155], [0.877806, 1.998354, 2.53518], [-4.392883, 9.188351, 3.085706], [0.875024, 5.313285, 3.628171], [-4.391184, 7.001163, 4.014921], [-6.102475, 7.451962, 13.095879], [-4.364125, 9.250358, 13.091059], [0.883324, 5.249384, 11.977942], [-4.393542, 6.957104, 11.572749], [0.880329, 3.09167, 11.074286], [-4.386626, 10.27091, 10.521442], [-6.16146, 6.442922, 9.896979], [-4.391514, 8.081989, 9.393666], [0.875915, 4.181063, 8.816186], [2.636015, 5.826392, 8.31847], [0.875198, 2.003026, 7.690648], [-4.392227, 9.185974, 7.148036], [0.873709, 5.304908, 6.616192], [-4.388988, 6.995544, 6.228533], [0.876267, 3.021146, 5.119792], [2.634356, 4.826827, 5.119747], [-2.648374, 5.267647, 14.200331], [2.640393, 6.945451, 14.575074], [-2.636305, 3.060677, 15.087056], [-0.887857, 4.712058, 15.669225], [-2.621787, 6.435828, 16.286855], [-0.887892, 2.511983, 16.769416], [-2.635083, 4.169448, 17.337845], [-0.882957, 5.840871, 17.906892], [0.87731, 6.414519, 0.30723], [-0.882356, 2.520574, 0.848931], [-2.637936, 4.186755, 1.415862], [2.633567, 5.832675, 1.919352], [0.876058, 7.55476, 2.538004], [-0.880264, 3.631727, 3.085062], [-2.637238, 5.311287, 3.620827], [-0.878574, 1.445509, 4.012228], [0.88654, 7.3426, 13.09339], [-0.836334, 3.723507, 13.096793], [-2.646739, 5.275691, 11.992918], [2.641338, 6.953614, 11.612787], [-2.636198, 3.064624, 11.106414], [-0.887898, 4.710934, 10.532038], [0.875763, 6.421309, 9.875089], [-0.886964, 2.520142, 9.418383], [-2.636888, 4.172909, 8.845161], [-0.884306, 5.821975, 8.323047], [0.87575, 7.558267, 7.692994], [-0.883933, 3.626737, 7.156329], [-2.637894, 5.301946, 6.627665], [-0.883504, 1.440581, 6.224304], [-2.638233, 3.018546, 5.114706], [-0.885407, 4.822084, 5.121186]]}}, {"cell": "clean Σ5(100) twist boundary", "dft_version": "0.2.0", "k_mesh": [4, 4, 2], "energy_eV": -513145.8008726877, "stress_GPa": [[2.1205, -0.0032, 0.052], [-0.0032, 2.1253, -0.1039], [0.052, -0.1039, 0.7762]], "total_site_moment_bohr_magnetons": 195.7, "start_made_by": "relaxation in the learned potential PET-OMat", "start_angstrom": {"symbols": ["Co", "Co", "Co", "Co", "Co", "Co", "Co", "Co", "Co", "Co", "Co", "Co", "Co", "Co", "Co", "Co", "Co", "Co", "Co", "Co", "Co", "Co", "Co", "Co", "Co", "Co", "Co", "Co", "Co", "Co", "Co", "Co", "Co", "Co", "Co", "Co", "Co", "Co", "Co", "Co", "Co", "Co", "Co", "Co", "Co", "Co", "Co", "Co", "Co", "Co", "Co", "Co", "Co", "Co", "Co", "Co", "Co", "Co", "Co", "Co", "Co", "Co", "Co", "Co", "Co", "Co", "Co", "Co", "Co", "Co", "Co", "Co", "Co", "Co", "Co", "Co", "Co", "Co", "Co", "Co", "Co", "Co", "Co", "Co", "Co", "Co", "Co", "Co", "Co", "Co", "Co", "Co", "Co", "Co", "Co", "Co", "Co", "Co", "Co", "Co"], "cell": [[7.453895, -2.484632, 0.0], [2.484632, 7.453895, 0.0], [0.041411, -0.082821, 18.012229]], "positions": [[7.555285, 2.411191, 14.566749], [2.457577, 2.412761, 14.564645], [2.53662, 4.83325, 14.547994], [4.999454, 2.428413, 14.39701], [7.508661, -0.006897, 14.579157], [8.761604, 3.664341, 16.238944], [3.777966, 3.635213, 16.248772], [6.243269, 1.19243, 16.242713], [1.264661, 1.160509, 16.253542], [1.291151, 3.660859, 16.351185], [2.486001, 7.464932, 0.010518], [7.440442, 0.000803, 0.009139], [7.444361, 2.511895, 0.010707], [2.500426, 2.479785, 0.010321], [2.503322, 4.995065, 0.011922], [1.223394, 1.243916, 1.786878], [1.245772, 3.738006, 1.681547], [8.720062, 3.747938, 1.788441], [3.739682, 3.717143, 1.787354], [6.204811, 1.275381, 1.787699], [2.422438, 2.496818, 3.469056], [2.486878, 4.914631, 3.468794], [2.488417, 7.46432, 3.637353], [7.458682, 0.075435, 3.467399], [7.521989, 2.493816, 3.467871], [2.769241, 5.7717, 12.472725], [7.165768, -0.792041, 12.474829], [6.664953, 2.788164, 12.49148], [8.703415, 1.23207, 12.642464], [3.291428, 2.215989, 12.460317], [6.980185, 1.015601, 10.80053], [1.482067, 2.015431, 10.790702], [8.460918, 2.968712, 10.796761], [2.963584, 3.974241, 10.785932], [7.464391, -2.47404, 10.688289], [8.698516, 1.25148, 9.016727], [3.215246, 2.239615, 9.018106], [2.741839, 5.705359, 9.016538], [7.203685, -0.715155, 9.016925], [6.733015, 2.747258, 9.015323], [2.964139, 3.974005, 7.240367], [4.972838, 2.495453, 7.345698], [6.980726, 1.01503, 7.238804], [1.48323, 2.018467, 7.239891], [8.462793, 2.970995, 7.239546], [7.170519, -0.787765, 5.558189], [6.658802, 2.782363, 5.558451], [8.699477, 1.253781, 5.389892], [3.285895, 2.209428, 5.559846], [2.773953, 5.778308, 5.559375], [2.586021, -0.073441, 14.566749], [7.426841, 4.897393, 14.564645], [5.021252, -0.136013, 14.547994], [2.514822, 7.397676, 14.39701], [5.024029, 4.962367, 14.579157], [3.792341, 1.17971, 16.238944], [6.262598, -1.33405, 16.248772], [3.758637, 6.161694, 16.242713], [6.233924, 3.645141, 16.253542], [6.260415, 6.145491, 16.351185], [4.970633, 2.495669, 0.010518], [4.95581, 4.970066, 0.009139], [2.475097, 0.027263, 0.010707], [7.469689, 4.964416, 0.010321], [4.987954, 0.025801, 0.011922], [6.192657, 3.728548, 1.786878], [6.215035, 6.222638, 1.681547], [3.750799, 1.263307, 1.788441], [6.224313, -1.25212, 1.787354], [3.720179, 6.244645, 1.787699], [7.391701, 4.98145, 3.469056], [4.97151, -0.054632, 3.468794], [4.973049, 2.495057, 3.637353], [4.97405, 5.044698, 3.467399], [2.552725, 0.009185, 3.467871], [5.253872, 0.802436, 12.472725], [4.681136, 4.177223, 12.474829], [1.69569, 0.303532, 12.49148], [3.734152, -1.252562, 12.642464], [8.260691, 4.700621, 12.460317], [4.495553, 5.984865, 10.80053], [6.451331, 4.500063, 10.790702], [3.491655, 0.48408, 10.796761], [5.448216, -0.995022, 10.785932], [4.979759, 2.495223, 10.688289], [3.729253, -1.233151, 9.016727], [8.184509, 4.724247, 9.018106], [5.226471, 0.736095, 9.016538], [4.719053, 4.254109, 9.016925], [1.763752, 0.262626, 9.015323], [5.448771, -0.995259, 7.240367], [7.45747, -2.473811, 7.345698], [4.496095, 5.984294, 7.238804], [6.452494, 4.503098, 7.239891], [3.49353, 0.486364, 7.239546], [4.685887, 4.181498, 5.558189], [1.689539, 0.297731, 5.558451], [3.730213, -1.230851, 5.389892], [8.255159, 4.69406, 5.559846], [5.258585, 0.809045, 5.559375]]}, "relaxed_by_dft_angstrom": {"symbols": ["Co", "Co", "Co", "Co", "Co", "Co", "Co", "Co", "Co", "Co", "Co", "Co", "Co", "Co", "Co", "Co", "Co", "Co", "Co", "Co", "Co", "Co", "Co", "Co", "Co", "Co", "Co", "Co", "Co", "Co", "Co", "Co", "Co", "Co", "Co", "Co", "Co", "Co", "Co", "Co", "Co", "Co", "Co", "Co", "Co", "Co", "Co", "Co", "Co", "Co", "Co", "Co", "Co", "Co", "Co", "Co", "Co", "Co", "Co", "Co", "Co", "Co", "Co", "Co", "Co", "Co", "Co", "Co", "Co", "Co", "Co", "Co", "Co", "Co", "Co", "Co", "Co", "Co", "Co", "Co", "Co", "Co", "Co", "Co", "Co", "Co", "Co", "Co", "Co", "Co", "Co", "Co", "Co", "Co", "Co", "Co", "Co", "Co", "Co", "Co"], "cell": [[7.453895, -2.484632, 0.0], [2.484632, 7.453895, 0.0], [0.041411, -0.082821, 18.012229]], "positions": [[7.574829, 2.418711, 14.557733], [2.432145, 2.408647, 14.555177], [2.541164, 4.8124, 14.54188], [4.997622, 2.438359, 14.390403], [7.501468, 0.018266, 14.568661], [8.760157, 3.667073, 16.238679], [3.775393, 3.638, 16.252567], [6.242209, 1.196888, 16.241998], [1.262055, 1.164891, 16.256473], [1.288668, 3.663792, 16.35432], [2.48478, 7.466717, 0.010639], [7.432556, 0.006865, 0.010212], [7.447611, 2.520779, 0.010316], [2.496038, 2.474037, 0.010935], [2.510206, 4.99364, 0.011153], [1.222444, 1.245851, 1.785334], [1.245297, 3.739597, 1.678866], [8.720533, 3.748169, 1.787261], [3.738557, 3.717602, 1.785328], [6.205424, 1.27712, 1.787202], [2.399749, 2.491655, 3.476951], [2.492056, 4.89271, 3.477289], [2.486952, 7.46588, 3.64385], [7.45224, 0.099365, 3.477366], [7.544876, 2.500732, 3.477572], [2.786984, 5.782823, 12.481741], [7.147217, -0.809918, 12.484297], [6.650999, 2.804309, 12.497594], [8.710272, 1.224636, 12.649071], [3.307243, 2.195138, 12.470813], [6.981502, 1.012804, 10.800795], [1.482753, 2.0117, 10.786907], [8.463848, 2.965188, 10.797476], [2.965526, 3.969527, 10.783001], [7.465246, -2.477787, 10.685154], [8.699212, 1.249433, 9.016606], [3.215365, 2.22967, 9.017033], [2.750897, 5.702629, 9.016929], [7.196454, -0.715217, 9.016311], [6.736006, 2.75362, 9.016092], [2.965117, 3.972084, 7.241911], [4.973826, 2.494118, 7.348379], [6.981194, 1.015268, 7.239984], [1.482923, 2.017292, 7.241917], [8.464552, 2.970443, 7.240043], [7.152775, -0.802818, 5.550295], [6.644372, 2.799658, 5.549956], [8.699845, 1.251672, 5.383395], [3.301175, 2.189917, 5.549879], [2.793218, 5.792469, 5.549673], [2.605566, -0.06592, 14.557733], [7.401409, 4.893279, 14.555177], [5.025795, -0.156864, 14.54188], [2.51299, 7.407622, 14.390403], [5.016837, 4.987529, 14.568661], [3.790894, 1.182442, 16.238679], [6.260024, -1.331263, 16.252567], [3.757577, 6.166151, 16.241998], [6.231318, 3.649522, 16.256473], [6.257931, 6.148423, 16.35432], [4.969412, 2.497453, 0.010639], [4.947925, 4.976129, 0.010212], [2.478348, 0.036147, 0.010316], [7.465301, 4.958669, 0.010935], [4.994838, 0.024376, 0.011153], [6.191707, 3.730483, 1.785334], [6.21456, 6.224229, 1.678866], [3.751269, 1.263538, 1.787261], [6.223189, -1.251661, 1.785328], [3.720792, 6.246383, 1.787202], [7.369012, 4.976286, 3.476951], [4.976688, -0.076554, 3.477289], [4.971583, 2.496616, 3.64385], [4.967609, 5.068629, 3.477366], [2.575613, 0.016101, 3.477572], [5.271616, 0.813559, 12.481741], [4.662586, 4.159346, 12.484297], [1.681735, 0.319677, 12.497594], [3.741009, -1.259995, 12.649071], [8.276506, 4.679769, 12.470813], [4.49687, 5.982068, 10.800795], [6.452016, 4.496331, 10.786907], [3.494584, 0.480557, 10.797476], [5.450158, -0.999736, 10.783001], [4.980614, 2.491477, 10.685154], [3.729948, -1.235199, 9.016606], [8.184628, 4.714302, 9.017033], [5.235528, 0.733366, 9.016929], [4.711823, 4.254047, 9.016311], [1.766742, 0.268989, 9.016092], [5.449749, -0.99718, 7.241911], [7.458458, -2.475146, 7.348379], [4.496562, 5.984532, 7.239984], [6.452186, 4.501924, 7.241917], [3.495288, 0.485811, 7.240043], [4.668143, 4.166445, 5.550295], [1.675108, 0.315026, 5.549956], [3.730581, -1.232959, 5.383395], [8.270438, 4.674549, 5.549879], [5.27785, 0.823206, 5.549673]]}}, {"cell": "Σ5(100) twist boundary with one S", "site": "in place of one Co, with the grains slid, 9 neighbours at 2.26–2.45 Å and the next at 3.19", "energy_from_the_grain_eV": -1.306, "dft_version": "0.2.0", "k_mesh": [4, 4, 2], "energy_eV": -508920.04866826534, "stress_GPa": [[2.3155, 0.1222, -0.4976], [0.1222, 2.1912, 0.3391], [-0.4976, 0.3391, 0.4155]], "total_site_moment_bohr_magnetons": 193.44, "start_made_by": "relaxation in the learned potential PET-OMat", "start_angstrom": {"symbols": ["Co", "Co", "Co", "Co", "Co", "Co", "Co", "Co", "Co", "Co", "Co", "Co", "Co", "Co", "Co", "Co", "Co", "Co", "Co", "Co", "Co", "Co", "Co", "Co", "Co", "Co", "Co", "Co", "Co", "Co", "Co", "Co", "Co", "Co", "Co", "Co", "Co", "Co", "Co", "Co", "Co", "Co", "Co", "Co", "Co", "Co", "Co", "Co", "Co", "Co", "Co", "Co", "S", "Co", "Co", "Co", "Co", "Co", "Co", "Co", "Co", "Co", "Co", "Co", "Co", "Co", "Co", "Co", "Co", "Co", "Co", "Co", "Co", "Co", "Co", "Co", "Co", "Co", "Co", "Co", "Co", "Co", "Co", "Co", "Co", "Co", "Co", "Co", "Co", "Co", "Co", "Co", "Co", "Co", "Co", "Co", "Co", "Co", "Co", "Co"], "cell": [[7.453895, -2.484632, 0.0], [2.484632, 7.453895, 0.0], [0.041411, -0.082821, 18.012229]], "positions": [[7.502393, 3.039457, 14.557777], [2.495979, 3.039629, 14.451117], [2.448204, 5.500173, 14.59615], [5.006869, 2.74961, 14.464398], [7.409323, 0.521844, 14.406314], [8.698676, 4.245772, 16.320239], [3.749962, 4.188445, 16.2482], [6.267815, 1.739234, 16.347282], [1.283439, 1.748095, 16.19624], [1.243976, 4.204129, 16.240151], [2.480748, 8.034403, 0.010752], [7.44868, 0.561849, 0.021387], [7.426391, 3.061064, 0.010097], [2.447441, 3.053673, 0.003523], [2.4671, 5.521957, 0.001481], [1.21738, 1.833627, 1.821155], [1.203626, 4.282927, 1.800743], [8.659931, 4.320241, 1.711904], [3.699373, 4.295866, 1.776949], [6.205247, 1.7947, 1.740872], [2.489816, 3.100655, 3.574785], [2.412005, 5.568, 3.44552], [2.47893, 7.96028, 3.471333], [7.351679, 0.5539, 3.620829], [7.456275, 3.077291, 3.469992], [2.834039, 5.103983, 12.435222], [7.188317, -1.22495, 12.483614], [6.719076, 2.236867, 12.520831], [8.707276, 0.735883, 12.461586], [3.231534, 1.73358, 12.530097], [6.943558, 0.483988, 10.762238], [1.50638, 1.445839, 10.799014], [8.475927, 2.450471, 10.772576], [3.021259, 3.412885, 10.701985], [7.46942, -3.023891, 10.760766], [8.717008, 0.698126, 9.019145], [3.263267, 1.666565, 9.021365], [2.758936, 5.178518, 9.00916], [7.223743, -1.278261, 9.022222], [6.739046, 2.217645, 9.021954], [3.02546, 3.401933, 7.300726], [5.000171, 1.93999, 7.263414], [6.985587, 0.480458, 7.319059], [1.541096, 1.445527, 7.22262], [8.465463, 2.455287, 7.233395], [7.210657, -1.241291, 5.57578], [6.659207, 2.182071, 5.463797], [8.721873, 0.718626, 5.561463], [3.360037, 1.677727, 5.413421], [2.837646, 5.12658, 5.586817], [2.605412, 0.490823, 14.509674], [7.502243, 5.48461, 14.456461], [5.029886, 0.409953, 14.892127], [2.590455, 7.891318, 14.542484], [4.877407, 5.341646, 14.38961], [3.719623, 1.753352, 16.342072], [6.285911, -0.787774, 16.306727], [3.775556, 6.677062, 16.275601], [6.201559, 4.210334, 16.19735], [6.195453, 6.639053, 16.273141], [4.952211, 3.074116, 0.023751], [4.943403, 5.531531, 0.006052], [2.454505, 0.57094, 0.017663], [7.40657, 5.530777, 0.017568], [4.946742, 0.548004, 0.04693], [6.180893, 4.317102, 1.81971], [6.167938, 6.756679, 1.800729], [3.681698, 1.836072, 1.712987], [6.195843, -0.67655, 1.772078], [3.718047, 6.755958, 1.743732], [7.461581, 5.583302, 3.571674], [4.898844, 0.595524, 3.430761], [4.961635, 2.988844, 3.474913], [4.862504, 5.518617, 3.622134], [2.488154, 0.588809, 3.472915], [5.235423, 0.272951, 12.711488], [4.720588, 3.698121, 12.439811], [1.658131, -0.326813, 12.561026], [3.75296, -1.797406, 12.480744], [8.361534, 4.149217, 12.611204], [4.506282, 5.449239, 10.711614], [6.524253, 3.94512, 10.798994], [3.5037, -0.026627, 10.847589], [5.498531, -1.506203, 10.81125], [4.992698, 1.928679, 10.793664], [3.774499, -1.764664, 9.025681], [8.226714, 4.181633, 9.023352], [5.238048, 0.205875, 9.020353], [4.769076, 3.680531, 9.017751], [1.775268, -0.25671, 9.025203], [5.508612, -1.558836, 7.285171], [7.483646, -3.024243, 7.268384], [4.511963, 5.450298, 7.327683], [6.517534, 3.932929, 7.222348], [3.497207, -0.029928, 7.222078], [4.725164, 3.725533, 5.581491], [1.683414, -0.307517, 5.463469], [3.751557, -1.768862, 5.55574], [8.33568, 4.159381, 5.412628], [5.320488, 0.162862, 5.572027]]}, "relaxed_by_dft_angstrom": {"symbols": ["Co", "Co", "Co", "Co", "Co", "Co", "Co", "Co", "Co", "Co", "Co", "Co", "Co", "Co", "Co", "Co", "Co", "Co", "Co", "Co", "Co", "Co", "Co", "Co", "Co", "Co", "Co", "Co", "Co", "Co", "Co", "Co", "Co", "Co", "Co", "Co", "Co", "Co", "Co", "Co", "Co", "Co", "Co", "Co", "Co", "Co", "Co", "Co", "Co", "Co", "Co", "Co", "S", "Co", "Co", "Co", "Co", "Co", "Co", "Co", "Co", "Co", "Co", "Co", "Co", "Co", "Co", "Co", "Co", "Co", "Co", "Co", "Co", "Co", "Co", "Co", "Co", "Co", "Co", "Co", "Co", "Co", "Co", "Co", "Co", "Co", "Co", "Co", "Co", "Co", "Co", "Co", "Co", "Co", "Co", "Co", "Co", "Co", "Co", "Co"], "cell": [[7.453895, -2.484632, 0.0], [2.484632, 7.453895, 0.0], [0.041411, -0.082821, 18.012229]], "positions": [[7.468569, 3.030819, 14.55835], [2.524269, 3.050747, 14.456459], [2.404661, 5.509184, 14.609764], [4.991194, 2.761537, 14.499564], [7.406454, 0.492926, 14.419985], [8.68892, 4.236737, 16.334788], [3.739214, 4.195183, 16.257937], [6.264164, 1.730253, 16.34206], [1.276282, 1.739656, 16.195086], [1.236092, 4.193751, 16.250627], [2.48454, 8.029581, 0.014269], [7.439779, 0.545033, 0.020127], [7.41194, 3.052285, 0.015336], [2.442883, 3.061557, 0.008839], [2.445097, 5.515614, 0.010134], [1.210956, 1.827563, 1.827024], [1.1936, 4.275771, 1.800295], [8.648874, 4.314712, 1.703847], [3.69527, 4.291941, 1.775556], [6.192402, 1.788705, 1.737203], [2.519334, 3.105553, 3.567208], [2.375618, 5.586289, 3.444113], [2.489503, 7.934513, 3.479761], [7.332345, 0.530775, 3.619037], [7.42421, 3.078547, 3.462704], [2.838494, 5.090181, 12.448978], [7.209045, -1.189293, 12.478699], [6.721462, 2.202187, 12.520717], [8.705284, 0.761356, 12.464623], [3.236485, 1.759597, 12.524226], [6.960592, 0.488415, 10.74278], [1.515407, 1.461653, 10.808164], [8.485001, 2.457267, 10.775995], [3.027831, 3.427565, 10.708665], [7.480478, -3.020292, 10.75884], [8.730366, 0.707659, 9.017128], [3.271212, 1.683569, 9.019724], [2.753472, 5.178806, 9.005468], [7.251023, -1.272425, 9.02063], [6.739592, 2.220465, 9.018123], [3.034497, 3.41018, 7.30154], [5.007616, 1.943293, 7.26818], [6.994753, 0.482377, 7.329315], [1.551975, 1.452138, 7.216413], [8.473098, 2.458709, 7.230955], [7.24367, -1.203539, 5.576581], [6.668444, 2.151742, 5.471627], [8.726637, 0.727689, 5.565927], [3.364022, 1.708934, 5.419041], [2.832054, 5.098955, 5.579102], [2.583977, 0.489883, 14.521327], [7.547444, 5.472017, 14.466622], [4.997762, 0.430177, 14.878299], [2.607046, 7.855643, 14.531585], [4.848602, 5.348727, 14.395194], [3.715156, 1.753279, 16.3433], [6.283838, -0.797424, 16.302087], [3.760794, 6.670622, 16.290563], [6.197342, 4.204114, 16.191292], [6.184218, 6.632771, 16.266097], [4.956409, 3.06587, 0.020736], [4.939426, 5.514923, 0.010191], [2.450426, 0.561815, 0.015343], [7.403549, 5.545894, 0.015248], [4.931736, 0.54477, 0.05233], [6.172125, 4.311145, 1.825656], [6.160497, 6.751413, 1.801787], [3.674583, 1.831031, 1.706272], [6.191666, -0.681025, 1.774599], [3.70641, 6.752184, 1.737404], [7.491293, 5.587835, 3.563495], [4.865097, 0.613251, 3.43513], [4.969299, 2.963077, 3.48132], [4.844408, 5.495788, 3.62027], [2.458733, 0.589871, 3.46437], [5.230453, 0.238362, 12.642151], [4.753142, 3.724323, 12.44815], [1.677419, -0.339796, 12.552002], [3.751305, -1.784351, 12.476657], [8.362751, 4.172745, 12.60467], [4.513664, 5.447754, 10.703015], [6.52777, 3.945927, 10.80733], [3.501771, -0.027625, 10.829511], [5.50758, -1.510862, 10.795469], [4.994615, 1.939232, 10.785354], [3.782296, -1.766017, 9.021492], [8.240323, 4.188885, 9.021234], [5.2328, 0.206864, 9.023781], [4.788232, 3.68718, 9.016725], [1.772481, -0.257301, 9.020821], [5.518091, -1.551533, 7.293371], [7.490825, -3.021174, 7.267264], [4.520117, 5.452523, 7.332797], [6.528071, 3.937867, 7.215595], [3.505566, -0.027242, 7.226426], [4.761676, 3.762, 5.580159], [1.696253, -0.333056, 5.471889], [3.758008, -1.758756, 5.561804], [8.337143, 4.19138, 5.417869], [5.311413, 0.13424, 5.573479]]}}, {"cell": "Σ5(100) twist boundary with one S", "site": "interstitial, 9 neighbours at 2.13–2.47 Å and the next at 3.00", "energy_from_the_grain_eV": -1.119, "dft_version": "0.2.0", "k_mesh": [4, 4, 2], "energy_eV": -514051.3667343223, "stress_GPa": [[0.1133, -0.0451, -0.918], [-0.0451, 0.2976, 0.2542], [-0.918, 0.2542, -1.1517]], "total_site_moment_bohr_magnetons": 194.61, "start_made_by": "relaxation in the learned potential PET-OMat", "start_angstrom": {"symbols": ["Co", "Co", "Co", "Co", "Co", "Co", "Co", "Co", "Co", "Co", "Co", "Co", "Co", "Co", "Co", "Co", "Co", "Co", "Co", "Co", "Co", "Co", "Co", "Co", "Co", "Co", "Co", "Co", "Co", "Co", "Co", "Co", "Co", "Co", "Co", "Co", "Co", "Co", "Co", "Co", "Co", "Co", "Co", "Co", "Co", "Co", "Co", "Co", "Co", "Co", "Co", "Co", "Co", "Co", "Co", "Co", "Co", "Co", "Co", "Co", "Co", "Co", "Co", "Co", "Co", "Co", "Co", "Co", "Co", "Co", "Co", "Co", "Co", "Co", "Co", "Co", "Co", "Co", "Co", "Co", "Co", "Co", "Co", "Co", "Co", "Co", "Co", "Co", "Co", "Co", "Co", "Co", "Co", "Co", "Co", "Co", "Co", "Co", "Co", "Co", "S"], "cell": [[7.453895, -2.484632, 0.0], [2.484632, 7.453895, 0.0], [0.041411, -0.082821, 18.012229]], "positions": [[7.800127, 2.45693, 14.639549], [2.6028, 2.390902, 14.592642], [2.746117, 4.788556, 14.533931], [5.038364, 2.413958, 14.45396], [7.721337, -0.134446, 14.672745], [8.939584, 3.634517, 16.30443], [3.931968, 3.60018, 16.304766], [6.401764, 1.144522, 16.281636], [1.444288, 1.092208, 16.306774], [1.460934, 3.634019, 16.371706], [2.648764, 7.41697, 0.045804], [7.593329, -0.030774, 0.02952], [7.60344, 2.475515, 0.032089], [2.644785, 2.429101, 0.038917], [2.671503, 4.957004, 0.042129], [1.372081, 1.195555, 1.791675], [1.391819, 3.716985, 1.700353], [8.863494, 3.700007, 1.80225], [3.885065, 3.679447, 1.777857], [6.351265, 1.230286, 1.817947], [2.534235, 2.467267, 3.449484], [2.655826, 4.84594, 3.514409], [2.566717, 7.427693, 3.638275], [7.613381, 0.034212, 3.460165], [7.671492, 2.477143, 3.509901], [2.612964, 5.869481, 12.460112], [7.08889, -0.831159, 12.479329], [6.483871, 3.237291, 12.634895], [8.783627, 1.293481, 12.637111], [3.129768, 2.227174, 12.391853], [6.806995, 1.099749, 10.852946], [1.338643, 2.056416, 10.748997], [8.310084, 3.040155, 10.775284], [2.813328, 4.034323, 10.694286], [7.356378, -2.422936, 10.648601], [8.531363, 1.29856, 9.012921], [3.083232, 2.279852, 8.99317], [2.605993, 5.75566, 8.983051], [7.050453, -0.644178, 9.013564], [6.588474, 2.793272, 9.007376], [2.825126, 4.018916, 7.249783], [4.851693, 2.552495, 7.322226], [6.841923, 1.061452, 7.20311], [1.340322, 2.062592, 7.230608], [8.317814, 3.006999, 7.239251], [6.995647, -0.745464, 5.510191], [6.537403, 2.852819, 5.508782], [8.615317, 1.261161, 5.388337], [3.180606, 2.238142, 5.578507], [2.626147, 5.828776, 5.565589], [2.751253, -0.077676, 14.513848], [7.560213, 4.83017, 14.596723], [5.176857, -0.251916, 14.575161], [2.605625, 7.353158, 14.414399], [5.201039, 4.896685, 14.584437], [3.936778, 1.12392, 16.2698], [6.415624, -1.381558, 16.316472], [3.932851, 6.118859, 16.240929], [6.380931, 3.602063, 16.310177], [6.410256, 6.112542, 16.3442], [5.117412, 2.44531, 0.034262], [5.102516, 4.94308, 0.038255], [2.637098, -0.018347, 0.038697], [7.604865, 4.918823, 0.039849], [5.143165, -0.020519, 0.031082], [6.336538, 3.677239, 1.786266], [6.360518, 6.199661, 1.711016], [3.894627, 1.212385, 1.804484], [6.369249, -1.28923, 1.771767], [3.868785, 6.203326, 1.833969], [7.504289, 4.945843, 3.448932], [5.14665, -0.127257, 3.514553], [5.052311, 2.451843, 3.635378], [5.130211, 4.999892, 3.467144], [2.70591, -0.002747, 3.52121], [4.810274, 0.693521, 12.452039], [4.340795, 4.217151, 12.54397], [1.630993, 0.330701, 12.499794], [3.618954, -1.405465, 12.636567], [8.197219, 4.797506, 12.412989], [4.337758, 6.006144, 10.777988], [6.293178, 4.546446, 10.695444], [3.299551, 0.500763, 10.671923], [5.316469, -0.953434, 10.71963], [4.833124, 2.565785, 10.715916], [3.584736, -1.196192, 8.971862], [8.054497, 4.756343, 8.99167], [5.103782, 0.807174, 9.01241], [4.570897, 4.293943, 8.983105], [1.610145, 0.31066, 8.966013], [5.321835, -0.941782, 7.259367], [7.32819, -2.407336, 7.318805], [4.35857, 6.024262, 7.19476], [6.316784, 4.535872, 7.223197], [3.357222, 0.527179, 7.23869], [4.508577, 4.215278, 5.511925], [1.565112, 0.367811, 5.519016], [3.652083, -1.22284, 5.394405], [8.153021, 4.728271, 5.578683], [5.114659, 0.860844, 5.563177], [6.659962, 1.167391, 13.306216]]}, "relaxed_by_dft_angstrom": {"symbols": ["Co", "Co", "Co", "Co", "Co", "Co", "Co", "Co", "Co", "Co", "Co", "Co", "Co", "Co", "Co", "Co", "Co", "Co", "Co", "Co", "Co", "Co", "Co", "Co", "Co", "Co", "Co", "Co", "Co", "Co", "Co", "Co", "Co", "Co", "Co", "Co", "Co", "Co", "Co", "Co", "Co", "Co", "Co", "Co", "Co", "Co", "Co", "Co", "Co", "Co", "Co", "Co", "Co", "Co", "Co", "Co", "Co", "Co", "Co", "Co", "Co", "Co", "Co", "Co", "Co", "Co", "Co", "Co", "Co", "Co", "Co", "Co", "Co", "Co", "Co", "Co", "Co", "Co", "Co", "Co", "Co", "Co", "Co", "Co", "Co", "Co", "Co", "Co", "Co", "Co", "Co", "Co", "Co", "Co", "Co", "Co", "Co", "Co", "Co", "Co", "S"], "cell": [[7.453895, -2.484632, 0.0], [2.484632, 7.453895, 0.0], [0.041411, -0.082821, 18.012229]], "positions": [[7.794137, 2.450335, 14.65174], [2.614132, 2.397316, 14.604296], [2.759194, 4.800351, 14.529517], [5.0189, 2.418733, 14.477216], [7.726481, -0.146735, 14.684217], [8.941771, 3.636259, 16.305491], [3.931459, 3.604767, 16.316524], [6.400186, 1.140409, 16.292479], [1.440764, 1.096458, 16.306642], [1.454857, 3.636673, 16.374041], [2.641222, 7.417084, 0.048817], [7.598399, -0.030553, 0.036496], [7.600139, 2.477847, 0.03744], [2.642449, 2.435791, 0.041978], [2.668412, 4.964119, 0.046212], [1.366315, 1.200735, 1.795181], [1.386167, 3.7192, 1.699583], [8.858016, 3.703942, 1.804066], [3.8789, 3.685134, 1.774454], [6.344482, 1.23491, 1.827254], [2.536546, 2.474467, 3.452006], [2.652185, 4.851204, 3.514254], [2.553617, 7.438704, 3.640825], [7.615609, 0.033738, 3.456025], [7.654265, 2.480776, 3.504825], [2.573973, 5.873558, 12.451318], [7.145854, -0.802928, 12.43539], [6.496907, 3.273704, 12.652578], [8.818114, 1.280317, 12.6207], [3.117967, 2.218151, 12.398192], [6.817547, 1.107397, 10.840267], [1.357386, 2.065859, 10.741663], [8.29969, 3.050495, 10.784385], [2.809179, 4.040306, 10.687939], [7.365125, -2.418136, 10.638419], [8.54, 1.297166, 9.00532], [3.08898, 2.279327, 8.98564], [2.607101, 5.757803, 8.975449], [7.061454, -0.645239, 9.006624], [6.588147, 2.78879, 9.003359], [2.832907, 4.010962, 7.25076], [4.857639, 2.54567, 7.323234], [6.846781, 1.05698, 7.200943], [1.34736, 2.057993, 7.22665], [8.323698, 3.002906, 7.241419], [6.9979, -0.747639, 5.509316], [6.550171, 2.835723, 5.518257], [8.632033, 1.260527, 5.389315], [3.179909, 2.2331, 5.574004], [2.623285, 5.823121, 5.5721], [2.738178, -0.070932, 14.516196], [7.58687, 4.831833, 14.602299], [5.169874, -0.238211, 14.593164], [2.617075, 7.347914, 14.413294], [5.221026, 4.880685, 14.586194], [3.937181, 1.131667, 16.278494], [6.416608, -1.380631, 16.317932], [3.934149, 6.119527, 16.243664], [6.38174, 3.595121, 16.309965], [6.411165, 6.112491, 16.350557], [5.111848, 2.446321, 0.039734], [5.105625, 4.949092, 0.03928], [2.628407, -0.019284, 0.040948], [7.604014, 4.924419, 0.041611], [5.139942, -0.017543, 0.035955], [6.332601, 3.68346, 1.786263], [6.354111, 6.202603, 1.710621], [3.888178, 1.216511, 1.804904], [6.361258, -1.287667, 1.770189], [3.861564, 6.20756, 1.840799], [7.504409, 4.951741, 3.453424], [5.145032, -0.122084, 3.515699], [5.038929, 2.46322, 3.636463], [5.131915, 4.999419, 3.462471], [2.691753, 0.0022, 3.516882], [4.773137, 0.633953, 12.4378], [4.328459, 4.222251, 12.54073], [1.645293, 0.296661, 12.487904], [3.575181, -1.410967, 12.62926], [8.18238, 4.850668, 12.411314], [4.328185, 5.989964, 10.765098], [6.285976, 4.550412, 10.699016], [3.290804, 0.483426, 10.661069], [5.325578, -0.954817, 10.71717], [4.83364, 2.550707, 10.730293], [3.589395, -1.207548, 8.963801], [8.058753, 4.757122, 8.986001], [5.1017, 0.806153, 9.01159], [4.573671, 4.288273, 8.977747], [1.613365, 0.30084, 8.956149], [5.328076, -0.948652, 7.263288], [7.330421, -2.411398, 7.316353], [4.365827, 6.016172, 7.190227], [6.322687, 4.52886, 7.221867], [3.367052, 0.522404, 7.240167], [4.51407, 4.211404, 5.510125], [1.577608, 0.351778, 5.529941], [3.669224, -1.224534, 5.394138], [8.152199, 4.722559, 5.57485], [5.112329, 0.85659, 5.568498], [6.638327, 1.180978, 13.299151]]}}, {"cell": "Σ5(100) twist boundary with one S", "site": "interstitial, with the grains slid, 10 neighbours at 2.14–2.92 Å and the next at 3.51", "energy_from_the_grain_eV": -1.093, "dft_version": "0.2.0", "k_mesh": [4, 4, 2], "energy_eV": -514051.339398258, "stress_GPa": [[0.4809, 0.1757, -0.5186], [0.1757, 0.098, 0.3794], [-0.5186, 0.3794, -1.1861]], "total_site_moment_bohr_magnetons": 194.56, "start_made_by": "relaxation in the learned potential PET-OMat", "start_angstrom": {"symbols": ["Co", "Co", "Co", "Co", "Co", "Co", "Co", "Co", "Co", "Co", "Co", "Co", "Co", "Co", "Co", "Co", "Co", "Co", "Co", "Co", "Co", "Co", "Co", "Co", "Co", "Co", "Co", "Co", "Co", "Co", "Co", "Co", "Co", "Co", "Co", "Co", "Co", "Co", "Co", "Co", "Co", "Co", "Co", "Co", "Co", "Co", "Co", "Co", "Co", "Co", "Co", "Co", "Co", "Co", "Co", "Co", "Co", "Co", "Co", "Co", "Co", "Co", "Co", "Co", "Co", "Co", "Co", "Co", "Co", "Co", "Co", "Co", "Co", "Co", "Co", "Co", "Co", "Co", "Co", "Co", "Co", "Co", "Co", "Co", "Co", "Co", "Co", "Co", "Co", "Co", "Co", "Co", "Co", "Co", "Co", "Co", "Co", "Co", "Co", "Co", "S"], "cell": [[7.453895, -2.484632, 0.0], [2.484632, 7.453895, 0.0], [0.041411, -0.082821, 18.012229]], "positions": [[7.838977, 2.682334, 14.420093], [2.724757, 2.690768, 14.558457], [2.824029, 5.038025, 14.59259], [5.196694, 2.582965, 14.454656], [7.730849, 0.159974, 14.557679], [8.98563, 3.877171, 16.246599], [4.025221, 3.852116, 16.306952], [6.512582, 1.410151, 16.215045], [1.527849, 1.373684, 16.207091], [1.51439, 3.890826, 16.293528], [2.748995, 7.684264, 0.001472], [7.695985, 0.231097, 0.001501], [7.697778, 2.736308, -0.029248], [2.700693, 2.691269, 0.005722], [2.748348, 5.210814, -0.014066], [1.447561, 1.473654, 1.829562], [1.477124, 3.987955, 1.707859], [8.929428, 3.964741, 1.699884], [4.015923, 3.933257, 1.658423], [6.439506, 1.531717, 1.679166], [2.831849, 2.812805, 3.446107], [2.809595, 5.098673, 3.401815], [2.512612, 7.450023, 3.615157], [7.503376, 0.529705, 3.460611], [7.89035, 2.872781, 3.631393], [2.465983, 5.581236, 12.459099], [6.863086, -0.971361, 12.621088], [6.459747, 2.527752, 12.485385], [8.539177, 1.057645, 12.585531], [3.018238, 1.947756, 12.463474], [6.73518, 0.773754, 10.826118], [1.228967, 1.779492, 10.823541], [8.211407, 2.744118, 10.73733], [2.743315, 3.763457, 10.782785], [7.203439, -2.665287, 10.75049], [8.457296, 1.010201, 9.035222], [2.977111, 2.016873, 9.03277], [2.513164, 5.505134, 9.045733], [6.955945, -0.940225, 9.037767], [6.472055, 2.531748, 9.047819], [2.749426, 3.770869, 7.299007], [4.744998, 2.31213, 7.328371], [6.732321, 0.780999, 7.259226], [1.230649, 1.764368, 7.26923], [8.207313, 2.753919, 7.337299], [6.780062, -0.967413, 5.456505], [6.45661, 2.522516, 5.548799], [8.514804, 1.126032, 5.529402], [3.092564, 1.989692, 5.651279], [2.46684, 5.572459, 5.592353], [2.86542, 0.202157, 14.415465], [7.697773, 5.178013, 14.561898], [5.308191, 0.06929, 14.594867], [2.715711, 7.553724, 14.449332], [5.244682, 5.131449, 14.559035], [4.002976, 1.389729, 16.252238], [6.520583, -1.11673, 16.311765], [4.025958, 6.387152, 16.21807], [6.499309, 3.857737, 16.19796], [6.477511, 6.384905, 16.285805], [5.221483, 2.713766, -0.038954], [5.214676, 5.211469, -0.023954], [2.709044, 0.261335, 0.004108], [7.689451, 5.18329, -0.022543], [5.224766, 0.235613, -0.016828], [6.468022, 3.951819, 1.775344], [6.428927, 6.44769, 1.677538], [3.961123, 1.467003, 1.73977], [6.45197, -1.031532, 1.705322], [3.976683, 6.455407, 1.76969], [7.589562, 5.293232, 3.473337], [5.219389, 0.157722, 3.396593], [5.252953, 2.634666, 3.547607], [5.189252, 5.174065, 3.457252], [2.873464, 0.154838, 3.573739], [4.948335, 0.611312, 12.461778], [4.37415, 3.995157, 12.622183], [1.488681, 0.046052, 12.478048], [3.565928, -1.42417, 12.586253], [7.992577, 4.435312, 12.468167], [4.248538, 5.741952, 10.825933], [6.198664, 4.263661, 10.838826], [3.241193, 0.260067, 10.729335], [5.230663, -1.201784, 10.788891], [4.719294, 2.299473, 10.757064], [3.493106, -1.479936, 9.0493], [7.941921, 4.505921, 9.045091], [5.006463, 0.538277, 9.043798], [4.480063, 4.020051, 9.054817], [1.497355, 0.039339, 9.036759], [5.232172, -1.205518, 7.298046], [7.19647, -2.678056, 7.324017], [4.264363, 5.699919, 7.300346], [6.214133, 4.258273, 7.236933], [3.2578, 0.253671, 7.344109], [4.387567, 4.031, 5.423479], [1.536427, -0.113186, 5.646258], [3.603452, -1.43255, 5.460283], [7.997975, 4.432461, 5.571555], [4.967409, 0.614475, 5.59336], [1.334625, 1.576351, 4.374626]]}, "relaxed_by_dft_angstrom": {"symbols": ["Co", "Co", "Co", "Co", "Co", "Co", "Co", "Co", "Co", "Co", "Co", "Co", "Co", "Co", "Co", "Co", "Co", "Co", "Co", "Co", "Co", "Co", "Co", "Co", "Co", "Co", "Co", "Co", "Co", "Co", "Co", "Co", "Co", "Co", "Co", "Co", "Co", "Co", "Co", "Co", "Co", "Co", "Co", "Co", "Co", "Co", "Co", "Co", "Co", "Co", "Co", "Co", "Co", "Co", "Co", "Co", "Co", "Co", "Co", "Co", "Co", "Co", "Co", "Co", "Co", "Co", "Co", "Co", "Co", "Co", "Co", "Co", "Co", "Co", "Co", "Co", "Co", "Co", "Co", "Co", "Co", "Co", "Co", "Co", "Co", "Co", "Co", "Co", "Co", "Co", "Co", "Co", "Co", "Co", "Co", "Co", "Co", "Co", "Co", "Co", "S"], "cell": [[7.453895, -2.484632, 0.0], [2.484632, 7.453895, 0.0], [0.041411, -0.082821, 18.012229]], "positions": [[7.839568, 2.672773, 14.424931], [2.734895, 2.710828, 14.557735], [2.839791, 5.057049, 14.587086], [5.187498, 2.573563, 14.46404], [7.741488, 0.128756, 14.567013], [8.988764, 3.878196, 16.249633], [4.025711, 3.85058, 16.30761], [6.518831, 1.406608, 16.217886], [1.529228, 1.370719, 16.202604], [1.520702, 3.889725, 16.300645], [2.745556, 7.677865, -0.001208], [7.702473, 0.226205, -0.000192], [7.701765, 2.737773, -0.034559], [2.698042, 2.697014, 0.002017], [2.745371, 5.214112, -0.016661], [1.442572, 1.465215, 1.826054], [1.481057, 3.98232, 1.715456], [8.92111, 3.969498, 1.695978], [4.022226, 3.928029, 1.646985], [6.443393, 1.550577, 1.671087], [2.881965, 2.796187, 3.413319], [2.804505, 5.094803, 3.403732], [2.489457, 7.401853, 3.623906], [7.488066, 0.566096, 3.468669], [7.868839, 2.909559, 3.634117], [2.444505, 5.588756, 12.461304], [6.866006, -0.966733, 12.616132], [6.471664, 2.508823, 12.48078], [8.540855, 1.077191, 12.580861], [2.993126, 1.947423, 12.461944], [6.731905, 0.775904, 10.827447], [1.224667, 1.780628, 10.832108], [8.206586, 2.747402, 10.72889], [2.740362, 3.76882, 10.78166], [7.201921, -2.666011, 10.743855], [8.464588, 1.00821, 9.040062], [2.975589, 2.019591, 9.039564], [2.509644, 5.50889, 9.047364], [6.957896, -0.940379, 9.042761], [6.466445, 2.522933, 9.047789], [2.752706, 3.76855, 7.303909], [4.74076, 2.304594, 7.329097], [6.733325, 0.771305, 7.264366], [1.236312, 1.765687, 7.276397], [8.20891, 2.751224, 7.348823], [6.783476, -0.961794, 5.485688], [6.475876, 2.491108, 5.557036], [8.522307, 1.134465, 5.55884], [3.078809, 2.000881, 5.657622], [2.4554, 5.554955, 5.598459], [2.865265, 0.191498, 14.421712], [7.709767, 5.201158, 14.559462], [5.326204, 0.090709, 14.591845], [2.707031, 7.544452, 14.45786], [5.254483, 5.101192, 14.569958], [4.005402, 1.388408, 16.256409], [6.52573, -1.115529, 16.315609], [4.028134, 6.383433, 16.220471], [6.50533, 3.855459, 16.192605], [6.485324, 6.384898, 16.289658], [5.223999, 2.708969, -0.047567], [5.224735, 5.200975, -0.03366], [2.706299, 0.254919, -0.001184], [7.689106, 5.194505, -0.026579], [5.224835, 0.239718, -0.021113], [6.473214, 3.9645, 1.763791], [6.420694, 6.446054, 1.667016], [3.963702, 1.458826, 1.72691], [6.460534, -1.017439, 1.725424], [3.960849, 6.451768, 1.775534], [7.594045, 5.333875, 3.475609], [5.206381, 0.202718, 3.386143], [5.270692, 2.64241, 3.54501], [5.184462, 5.143036, 3.447054], [2.857289, 0.138505, 3.53026], [4.926178, 0.616763, 12.465436], [4.376485, 3.998138, 12.618689], [1.499342, 0.029232, 12.473224], [3.566413, -1.404693, 12.580316], [7.968599, 4.435358, 12.465838], [4.246691, 5.744008, 10.828324], [6.194178, 4.265516, 10.844387], [3.237512, 0.261925, 10.721177], [5.226301, -1.200177, 10.787115], [4.715999, 2.298971, 10.754018], [3.498156, -1.483193, 9.050907], [7.935727, 4.507877, 9.047492], [4.999825, 0.54118, 9.045742], [4.482839, 4.021227, 9.055496], [1.495193, 0.024302, 9.038054], [5.228836, -1.208352, 7.306386], [7.199674, -2.674927, 7.321232], [4.268102, 5.698944, 7.297269], [6.217338, 4.255392, 7.237644], [3.255398, 0.255892, 7.342403], [4.41202, 4.035303, 5.425835], [1.555226, -0.132359, 5.657006], [3.613215, -1.434661, 5.460679], [7.987373, 4.432447, 5.573358], [4.954546, 0.607133, 5.591736], [1.316818, 1.59169, 4.358739]]}}], "run_times": ["r²SCAN equation of state in the DFT code (1 atoms): 20 s on 16 vCPUs (Intel Xeon).", "vibrations with the learned potential PET-OMat (108 atoms): 93 s on 16 vCPUs (AMD EPYC).", "search for sites, and vibrations, with the learned potential PET-OMat, 4 runs (88 to 108 atoms): 220 to 335 s each on 16 vCPUs (AMD EPYC, Intel Xeon).", "r²SCAN relaxation, 2 runs (108 atoms): 291 to 507 s each on 16 vCPUs (AMD EPYC).", "r²SCAN relaxation, 12 runs (88 to 108 atoms): 666 to 5,287 s each on 60 vCPUs (AMD EPYC, Intel Xeon).", "search for the boundary's structure with the learned potential PET-OMat, 3 runs (88 to 100 atoms): 51 to 63 s each on 16 vCPUs (AMD EPYC)."]}